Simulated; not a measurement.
{"material": "In in Ti at 750 K", "family": "solutes at the grain boundaries of liners, plugs and other chip metals", "design": {"metal": "Ti", "solute": "In", "kelvin": 750}, "subject": "A solute's segregation to high-angle grain boundaries of a metal", "method": "The DFT code: r²SCAN with PAW at 420 eV and Gaussian smearing of 0.2 eV, extrapolated to none, with spin where the host is Co, and a starting spin on solutes that may keep one. One solute lies in a crystal of 96 to 128 atoms, or at one of three high-angle boundaries in a periodic bicrystal of 80 to 112. The learned potential PET-OMat (or PET-MAD, for Ti, and for O and F in Co, Mo and W) picks up to four sites at each, and DFT relaxes them. The boundaries' widths, the harmonic vibrations and the thermal expansion come from such a potential. White and Coghlan's isotherm combines the sites. Each energy is corrected, from DFT's stress, for the strain that the cell would release if the grain could swell or the boundary widen. The boundary's stiffness is the potential's.", "check_against_measurements": {"summary": "No usable free energy of one solute was found measured in any of these metals, so the checks are on others. On fourteen pairs in Cu, Ni, Al, Pt and Nb, the change between two solutes was 0.28 eV off, against 0.46 for predicting no change, and on ten in Fe it was 0.55 against 0.35, mostly since P and S were 1.1 and 0.7 eV too strong, with nearly every large change in the right direction. The measured values were about 0.6 of ours, so the error grows with the strength. Four pairs in hcp metals were checked, which is too few for a verdict. Ca and Y in Mg (−0.37 and −0.25 eV) were near the −0.32 and −0.27 that we derived from single boundaries' profiles (Mouhib 2024, whose own value from the peak is about −0.16, and Robson 2016). Co and Cr in Zr were too strong by 1.2 and 0.5 eV, against tracer diffusion's −0.07 and 0 (Corvalán Moya 2007), and the cause is unchecked. In an as-grown Ru film, which needn't be at equilibrium, one impurity that segregates in our calculation wasn't enriched at the boundaries (Wang and co-workers). Nothing checks the deepest site or the added volume, and the clean boundaries' energies, which the reports print, failed a check against hot metals, by threefold in W and Mo.", "properties": {"free energy of segregation to the boundaries": {"bar": "unchecked", "least_change_taken_as_resolved": "0.7 eV"}}, "failed": {"a clean boundary's energy": "an error in a change of 0.60 in the logarithm, against a bar of 0.30 and 0.50 for predicting no change"}}, "limits": "Three ordered boundaries stand for a polycrystal's. The sites fill independently, so solutes neither attract nor repel one another, beyond their own images 5 to 10 Å away. Whether the solute would dissolve or precipitate isn't tested. A site is set aside if the boundary rebuilds around it and stays so without the solute. In the small cell one grain can slide about 1 Å towards a solute. Such sites are kept, and their number is rough. A solute with no preference comes out near −0.05 eV, since the sites that are counted can make several monolayers. The boundaries in Ti, hcp Co and Au include twins or other boundaries of low energy, since some that are more general rebuild in the potential. r²SCAN in the DFT code gives hcp Co a fault of −75 mJ/m², against a measured 27 (Korner 1983), and magnetises Pd, which is held nonmagnetic here. The causes are unchecked. A solute with spin starts from one state in each cell, and no lower one is sought. In test cells of non-magnetic metals, of which only Cu's had a grain boundary, other starts lowered none by more than 0.13 eV, except Co in Au (0.7 eV). At the twist boundaries of Ti and hcp Co, the k-mesh lacks some of the cell's symmetry along its long axis, which the DFT code may warn of. The effect wasn't measured.", "values": [{"property": "volume that one dissolved atom adds", "value": 3.718, "unit": "Å³"}, {"property": "free energy of segregation to the boundaries", "value": -0.31, "unit": "eV"}, {"property": "segregation energy at the deepest site that was calculated", "value": -0.322, "unit": "eV"}], "free_energy_of_segregation_eV_by_kelvin": {"400": -0.303, "500": -0.3, "600": -0.301, "700": -0.306, "800": -0.314, "900": -0.325}, "report": "Ti is hcp here, with a = 2.935 Å, c = 4.637 Å and a bulk modulus of 118 GPa.\nIn the grain, In (in place of one Ti, 12 neighbours at 2.91–2.95 Å and the next at 4.15) changes the volume by +3.72 Å³, or +21% of one Ti atom's. The learned potential PET-MAD relaxed that cell, and r²SCAN relaxed it further.\nThe energy to move one In from the grain to each site, without vibrations, so that a negative one attracts it. The learned potential PET-MAD picked and first relaxed these sites, and r²SCAN in the DFT code relaxed them further wherever its forces asked for that. A site's number names a place in that clean boundary, and is the same for every solute in this metal. Its count can take in other sites that are nearly alike.\n  Σ13(31-40) tilt, clean 0.84 J/m² at 0 K:\n    -0.02 eV, counted as 2.0 sites/nm² (in place of one Ti, 0.0 Å from site 17, 12 neighbours at 2.78–3.07 Å and the next at 4.05)\n    +0.03 eV, counted as 2.0 sites/nm² (in place of one Ti, 0.1 Å from site 10, 12 neighbours at 2.79–3.18 Å and the next at 4.05)\n    +0.09 eV, counted as 2.0 sites/nm² (in place of one Ti, 0.1 Å from site 16, 12 neighbours at 2.77–3.03 Å and the next at 4.05)\n  (10-11) twin, clean 0.12 J/m² at 0 K:\n    -0.13 eV, counted as 6.4 sites/nm² (in place of one Ti, 0.1 Å from site 5, with like sites only 2.82 Å apart, 12 neighbours at 2.81–3.02 Å and the next at 4.08)\n    +0.01 eV, counted as 12.9 sites/nm² (in place of one Ti, 0.0 Å from site 8, with like sites only 2.88 Å apart, 12 neighbours at 2.87–2.98 Å and the next at 4.13)\n    +0.01 eV, counted as 25.8 sites/nm² (in place of one Ti, 0.0 Å from site 8, with like sites only 2.86 Å apart, 12 neighbours at 2.88–2.95 Å and the next at 4.13)\n    Sites set aside, since the metal stayed rebuilt in the potential once the solute was gone: 1.\n  Σ7(0001) twist, clean 0.39 J/m² at 0 K:\n    -0.32 eV, counted as 23.0 sites/nm² (in place of one Ti, 0.1 Å from site 3, with like sites only 2.95 Å apart, 12 neighbours at 2.83–3.05 Å and the next at 4.01)\n    -0.08 eV, counted as 19.1 sites/nm² (in place of one Ti, 0.0 Å from site 7, with like sites only 2.86 Å apart, 12 neighbours at 2.92–2.97 Å and the next at 4.12)\n    +0.05 eV, counted as 15.3 sites/nm² (in place of one Ti, 0.0 Å from site 5, 12 neighbours at 2.90–2.97 Å and the next at 4.08)\nTo the three boundaries together, at 750 K and a quarter of a monolayer, the free energy of segregation is -0.31 eV. It would be -0.28 without the vibrations and thermal expansion, which are the learned potential's, on the structures that it relaxed.", "cells": [{"cell": "clean grain", "k_mesh": [5, 5, 4], "energy_eV": -240419.26746947475, "stress_GPa": [[-0.0823, -0.0, 0.0], [-0.0, -0.0823, 0.0], [0.0, 0.0, -0.0944]], "total_site_moment_bohr_magnetons": 0.0, "start_made_by": "the ideal lattice", "start_angstrom": {"symbols": ["Ti", "Ti", "Ti", "Ti", "Ti", "Ti", "Ti", "Ti", "Ti", "Ti", "Ti", "Ti", "Ti", "Ti", "Ti", "Ti", "Ti", "Ti", "Ti", "Ti", "Ti", "Ti", "Ti", "Ti", "Ti", "Ti", "Ti", "Ti", "Ti", "Ti", "Ti", "Ti", "Ti", "Ti", "Ti", "Ti", "Ti", "Ti", "Ti", "Ti", "Ti", "Ti", "Ti", "Ti", "Ti", "Ti", "Ti", "Ti", "Ti", "Ti", "Ti", "Ti", "Ti", "Ti", "Ti", "Ti", "Ti", "Ti", "Ti", "Ti", "Ti", "Ti", "Ti", "Ti", "Ti", "Ti", "Ti", "Ti", "Ti", "Ti", "Ti", "Ti", "Ti", "Ti", "Ti", "Ti", "Ti", "Ti", "Ti", "Ti", "Ti", "Ti", "Ti", "Ti", "Ti", "Ti", "Ti", "Ti", "Ti", "Ti", "Ti", "Ti", "Ti", "Ti", "Ti", "Ti"], "cell": [[11.7404, 0.0, 0.0], [-5.8702, 10.167485, 0.0], [0.0, 0.0, 13.9107]], "positions": [[0.0, 0.0, 0.0], [0.0, 1.694581, 2.31845], [0.0, 0.0, 4.6369], [0.0, 1.694581, 6.95535], [0.0, 0.0, 9.2738], [0.0, 1.694581, 11.59225], [-1.46755, 2.541871, 0.0], [-1.46755, 4.236452, 2.31845], [-1.46755, 2.541871, 4.6369], [-1.46755, 4.236452, 6.95535], [-1.46755, 2.541871, 9.2738], [-1.46755, 4.236452, 11.59225], [-2.9351, 5.083742, 0.0], [-2.9351, 6.778323, 2.31845], [-2.9351, 5.083742, 4.6369], [-2.9351, 6.778323, 6.95535], [-2.9351, 5.083742, 9.2738], [-2.9351, 6.778323, 11.59225], [-4.40265, 7.625613, 0.0], [-4.40265, 9.320194, 2.31845], [-4.40265, 7.625613, 4.6369], [-4.40265, 9.320194, 6.95535], [-4.40265, 7.625613, 9.2738], [-4.40265, 9.320194, 11.59225], [2.9351, 0.0, 0.0], [2.9351, 1.694581, 2.31845], [2.9351, 0.0, 4.6369], [2.9351, 1.694581, 6.95535], [2.9351, 0.0, 9.2738], [2.9351, 1.694581, 11.59225], [1.46755, 2.541871, 0.0], [1.46755, 4.236452, 2.31845], [1.46755, 2.541871, 4.6369], [1.46755, 4.236452, 6.95535], [1.46755, 2.541871, 9.2738], [1.46755, 4.236452, 11.59225], [0.0, 5.083742, 0.0], [0.0, 6.778323, 2.31845], [0.0, 5.083742, 4.6369], [0.0, 6.778323, 6.95535], [0.0, 5.083742, 9.2738], [0.0, 6.778323, 11.59225], [-1.46755, 7.625613, 0.0], [-1.46755, 9.320194, 2.31845], [-1.46755, 7.625613, 4.6369], [-1.46755, 9.320194, 6.95535], [-1.46755, 7.625613, 9.2738], [-1.46755, 9.320194, 11.59225], [5.8702, 0.0, 0.0], [5.8702, 1.694581, 2.31845], [5.8702, 0.0, 4.6369], [5.8702, 1.694581, 6.95535], [5.8702, 0.0, 9.2738], [5.8702, 1.694581, 11.59225], [4.40265, 2.541871, 0.0], [4.40265, 4.236452, 2.31845], [4.40265, 2.541871, 4.6369], [4.40265, 4.236452, 6.95535], [4.40265, 2.541871, 9.2738], [4.40265, 4.236452, 11.59225], [2.9351, 5.083742, 0.0], [2.9351, 6.778323, 2.31845], [2.9351, 5.083742, 4.6369], [2.9351, 6.778323, 6.95535], [2.9351, 5.083742, 9.2738], [2.9351, 6.778323, 11.59225], [1.46755, 7.625613, 0.0], [1.46755, 9.320194, 2.31845], [1.46755, 7.625613, 4.6369], [1.46755, 9.320194, 6.95535], [1.46755, 7.625613, 9.2738], [1.46755, 9.320194, 11.59225], [8.8053, 0.0, 0.0], [8.8053, 1.694581, 2.31845], [8.8053, 0.0, 4.6369], [8.8053, 1.694581, 6.95535], [8.8053, 0.0, 9.2738], [8.8053, 1.694581, 11.59225], [7.33775, 2.541871, 0.0], [7.33775, 4.236452, 2.31845], [7.33775, 2.541871, 4.6369], [7.33775, 4.236452, 6.95535], [7.33775, 2.541871, 9.2738], [7.33775, 4.236452, 11.59225], [5.8702, 5.083742, 0.0], [5.8702, 6.778323, 2.31845], [5.8702, 5.083742, 4.6369], [5.8702, 6.778323, 6.95535], [5.8702, 5.083742, 9.2738], [5.8702, 6.778323, 11.59225], [4.40265, 7.625613, 0.0], [4.40265, 9.320194, 2.31845], [4.40265, 7.625613, 4.6369], [4.40265, 9.320194, 6.95535], [4.40265, 7.625613, 9.2738], [4.40265, 9.320194, 11.59225]]}, "relaxed_by_dft_angstrom": {"symbols": ["Ti", "Ti", "Ti", "Ti", "Ti", "Ti", "Ti", "Ti", "Ti", "Ti", "Ti", "Ti", "Ti", "Ti", "Ti", "Ti", "Ti", "Ti", "Ti", "Ti", "Ti", "Ti", "Ti", "Ti", "Ti", "Ti", "Ti", "Ti", "Ti", "Ti", "Ti", "Ti", "Ti", "Ti", "Ti", "Ti", "Ti", "Ti", "Ti", "Ti", "Ti", "Ti", "Ti", "Ti", "Ti", "Ti", "Ti", "Ti", "Ti", "Ti", "Ti", "Ti", "Ti", "Ti", "Ti", "Ti", "Ti", "Ti", "Ti", "Ti", "Ti", "Ti", "Ti", "Ti", "Ti", "Ti", "Ti", "Ti", "Ti", "Ti", "Ti", "Ti", "Ti", "Ti", "Ti", "Ti", "Ti", "Ti", "Ti", "Ti", "Ti", "Ti", "Ti", "Ti", "Ti", "Ti", "Ti", "Ti", "Ti", "Ti", "Ti", "Ti", "Ti", "Ti", "Ti", "Ti"], "cell": [[11.7404, 0.0, 0.0], [-5.8702, 10.167485, 0.0], [0.0, 0.0, 13.9107]], "positions": [[-0.0, -0.0, -0.0], [0.0, 1.694581, 2.31845], [-0.0, -0.0, 4.6369], [0.0, 1.694581, 6.95535], [-0.0, -0.0, 9.2738], [0.0, 1.694581, 11.59225], [-1.46755, 2.541871, -0.0], [-1.46755, 4.236452, 2.31845], [-1.46755, 2.541871, 4.6369], [-1.46755, 4.236452, 6.95535], [-1.46755, 2.541871, 9.2738], [-1.46755, 4.236452, 11.59225], [-2.9351, 5.083742, -0.0], [-2.9351, 6.778323, 2.31845], [-2.9351, 5.083742, 4.6369], [-2.9351, 6.778323, 6.95535], [-2.9351, 5.083742, 9.2738], [-2.9351, 6.778323, 11.59225], [-4.40265, 7.625613, -0.0], [-4.40265, 9.320194, 2.31845], [-4.40265, 7.625613, 4.6369], [-4.40265, 9.320194, 6.95535], [-4.40265, 7.625613, 9.2738], [-4.40265, 9.320194, 11.59225], [2.9351, -0.0, -0.0], [2.9351, 1.694581, 2.31845], [2.9351, -0.0, 4.6369], [2.9351, 1.694581, 6.95535], [2.9351, -0.0, 9.2738], [2.9351, 1.694581, 11.59225], [1.46755, 2.541871, -0.0], [1.46755, 4.236452, 2.31845], [1.46755, 2.541871, 4.6369], [1.46755, 4.236452, 6.95535], [1.46755, 2.541871, 9.2738], [1.46755, 4.236452, 11.59225], [-0.0, 5.083742, -0.0], [-0.0, 6.778323, 2.31845], [-0.0, 5.083742, 4.6369], [-0.0, 6.778323, 6.95535], [-0.0, 5.083742, 9.2738], [-0.0, 6.778323, 11.59225], [-1.46755, 7.625613, -0.0], [-1.46755, 9.320194, 2.31845], [-1.46755, 7.625613, 4.6369], [-1.46755, 9.320194, 6.95535], [-1.46755, 7.625613, 9.2738], [-1.46755, 9.320194, 11.59225], [5.8702, -0.0, -0.0], [5.8702, 1.694581, 2.31845], [5.8702, -0.0, 4.6369], [5.8702, 1.694581, 6.95535], [5.8702, -0.0, 9.2738], [5.8702, 1.694581, 11.59225], [4.40265, 2.541871, -0.0], [4.40265, 4.236452, 2.31845], [4.40265, 2.541871, 4.6369], [4.40265, 4.236452, 6.95535], [4.40265, 2.541871, 9.2738], [4.40265, 4.236452, 11.59225], [2.9351, 5.083742, -0.0], [2.9351, 6.778323, 2.31845], [2.9351, 5.083742, 4.6369], [2.9351, 6.778323, 6.95535], [2.9351, 5.083742, 9.2738], [2.9351, 6.778323, 11.59225], [1.46755, 7.625613, -0.0], [1.46755, 9.320194, 2.31845], [1.46755, 7.625613, 4.6369], [1.46755, 9.320194, 6.95535], [1.46755, 7.625613, 9.2738], [1.46755, 9.320194, 11.59225], [8.8053, -0.0, -0.0], [8.8053, 1.694581, 2.31845], [8.8053, -0.0, 4.6369], [8.8053, 1.694581, 6.95535], [8.8053, -0.0, 9.2738], [8.8053, 1.694581, 11.59225], [7.33775, 2.541871, -0.0], [7.33775, 4.236452, 2.31845], [7.33775, 2.541871, 4.6369], [7.33775, 4.236452, 6.95535], [7.33775, 2.541871, 9.2738], [7.33775, 4.236452, 11.59225], [5.8702, 5.083742, -0.0], [5.8702, 6.778323, 2.31845], [5.8702, 5.083742, 4.6369], [5.8702, 6.778323, 6.95535], [5.8702, 5.083742, 9.2738], [5.8702, 6.778323, 11.59225], [4.40265, 7.625613, -0.0], [4.40265, 9.320194, 2.31845], [4.40265, 7.625613, 4.6369], [4.40265, 9.320194, 6.95535], [4.40265, 7.625613, 9.2738], [4.40265, 9.320194, 11.59225]]}}, {"cell": "grain with one In", "site": "in place of one Ti, 12 neighbours at 2.91–2.95 Å and the next at 4.15", "energy_from_the_grain_eV": 0.0, "k_mesh": [5, 5, 4], "energy_eV": -243527.2450667599, "stress_GPa": [[-0.2557, -0.0, -0.0], [-0.0, -0.2557, -0.0], [-0.0, -0.0, -0.5369]], "total_site_moment_bohr_magnetons": 0.0, "start_made_by": "relaxation in the learned potential PET-MAD", "start_angstrom": {"symbols": ["In", "Ti", "Ti", "Ti", "Ti", "Ti", "Ti", "Ti", "Ti", "Ti", "Ti", "Ti", "Ti", "Ti", "Ti", "Ti", "Ti", "Ti", "Ti", "Ti", "Ti", "Ti", "Ti", "Ti", "Ti", "Ti", "Ti", "Ti", "Ti", "Ti", "Ti", "Ti", "Ti", "Ti", "Ti", "Ti", "Ti", "Ti", "Ti", "Ti", "Ti", "Ti", "Ti", "Ti", "Ti", "Ti", "Ti", "Ti", "Ti", "Ti", "Ti", "Ti", "Ti", "Ti", "Ti", "Ti", "Ti", "Ti", "Ti", "Ti", "Ti", "Ti", "Ti", "Ti", "Ti", "Ti", "Ti", "Ti", "Ti", "Ti", "Ti", "Ti", "Ti", "Ti", "Ti", "Ti", "Ti", "Ti", "Ti", "Ti", "Ti", "Ti", "Ti", "Ti", "Ti", "Ti", "Ti", "Ti", "Ti", "Ti", "Ti", "Ti", "Ti", "Ti", "Ti", "Ti"], "cell": [[11.7404, 0.0, 0.0], [-5.8702, 10.167485, 0.0], [0.0, 0.0, 13.9107]], "positions": [[0.000944, 0.003896, 0.004883], [0.000944, 1.704889, 2.350498], [0.000944, 0.003896, 4.615771], [0.000944, 1.695045, 6.960233], [0.000944, 0.003896, 9.304696], [0.000944, 1.704889, 11.569969], [-1.510589, 2.533311, 0.004883], [-1.464044, 4.230558, 2.320862], [-1.463901, 2.54748, 4.648593], [-1.464002, 4.243958, 6.960233], [-1.463901, 2.54748, 9.271873], [-1.464044, 4.230558, 11.599605], [-2.920422, 5.095568, 0.004883], [-2.941353, 6.789333, 2.320862], [-2.936632, 5.086209, 4.639508], [-2.929728, 6.782669, 6.960233], [-2.936632, 5.086209, 9.280958], [-2.941353, 6.789333, 11.599605], [-4.434485, 7.597647, 0.004883], [-4.396153, 9.320885, 2.350498], [-4.39887, 7.630996, 4.648593], [-4.404678, 9.325807, 6.960233], [-4.39887, 7.630996, 9.271873], [-4.396153, 9.320885, 11.569969], [2.947248, 0.048215, 0.004883], [2.957977, 1.71114, 2.349696], [2.936175, 0.000697, 4.648593], [2.93776, 1.699468, 6.960233], [2.936175, 0.000697, 9.271873], [2.957977, 1.71114, 11.57077], [1.512477, 2.533311, 0.004883], [1.465933, 4.230558, 2.320862], [1.465789, 2.54748, 4.648593], [1.46589, 4.243958, 6.960233], [1.465789, 2.54748, 9.271873], [1.465933, 4.230558, 11.599605], [0.000944, 5.051957, 0.004883], [0.000944, 6.782219, 2.303445], [0.000944, 5.089485, 4.635794], [0.000944, 6.782219, 6.960233], [0.000944, 5.089485, 9.284672], [0.000944, 6.782219, 11.617021], [-1.497507, 7.64735, 0.004883], [-1.476365, 9.326767, 2.320862], [-1.465007, 7.628587, 4.635794], [-1.464782, 9.320031, 6.960233], [-1.465007, 7.628587, 9.284672], [-1.476365, 9.326767, 11.599605], [5.871144, -0.011962, 0.004883], [5.871144, 1.698299, 2.317706], [5.871144, 0.006756, 4.639508], [5.871144, 1.694865, 6.960233], [5.871144, 0.006756, 9.280958], [5.871144, 1.698299, 11.60276], [4.393333, 2.539843, 0.004883], [4.40344, 4.240437, 2.317706], [4.409917, 2.549418, 4.647999], [4.400466, 4.242154, 6.960233], [4.409917, 2.549418, 9.272467], [4.40344, 4.240437, 11.60276], [2.922311, 5.095568, 0.004883], [2.943242, 6.789333, 2.320862], [2.938521, 5.086209, 4.639508], [2.931616, 6.782669, 6.960233], [2.938521, 5.086209, 9.280958], [2.943242, 6.789333, 11.599605], [1.499395, 7.64735, 0.004883], [1.478253, 9.326767, 2.320862], [1.466895, 7.628587, 4.635794], [1.46667, 9.320031, 6.960233], [1.466895, 7.628587, 9.284672], [1.478253, 9.326767, 11.599605], [8.79504, 0.048215, 0.004883], [8.784311, 1.71114, 2.349696], [8.806113, 0.000697, 4.648593], [8.804528, 1.699468, 6.960233], [8.806113, 0.000697, 9.271873], [8.784311, 1.71114, 11.57077], [7.348955, 2.539843, 0.004883], [7.338848, 4.240437, 2.317706], [7.332372, 2.549418, 4.647999], [7.341822, 4.242154, 6.960233], [7.332372, 2.549418, 9.272467], [7.338848, 4.240437, 11.60276], [5.871144, 5.099487, 0.004883], [5.871144, 6.756893, 2.349696], [5.871144, 5.080338, 4.647999], [5.871144, 6.780238, 6.960233], [5.871144, 5.080338, 9.272467], [5.871144, 6.756893, 11.57077], [4.436373, 7.597647, 0.004883], [4.398042, 9.320885, 2.350498], [4.400758, 7.630996, 4.648593], [4.406566, 9.325807, 6.960233], [4.400758, 7.630996, 9.271873], [4.398042, 9.320885, 11.569969]]}, "relaxed_by_dft_angstrom": {"symbols": ["In", "Ti", "Ti", "Ti", "Ti", "Ti", "Ti", "Ti", "Ti", "Ti", "Ti", "Ti", "Ti", "Ti", "Ti", "Ti", "Ti", "Ti", "Ti", "Ti", "Ti", "Ti", "Ti", "Ti", "Ti", "Ti", "Ti", "Ti", "Ti", "Ti", "Ti", "Ti", "Ti", "Ti", "Ti", "Ti", "Ti", "Ti", "Ti", "Ti", "Ti", "Ti", "Ti", "Ti", "Ti", "Ti", "Ti", "Ti", "Ti", "Ti", "Ti", "Ti", "Ti", "Ti", "Ti", "Ti", "Ti", "Ti", "Ti", "Ti", "Ti", "Ti", "Ti", "Ti", "Ti", "Ti", "Ti", "Ti", "Ti", "Ti", "Ti", "Ti", "Ti", "Ti", "Ti", "Ti", "Ti", "Ti", "Ti", "Ti", "Ti", "Ti", "Ti", "Ti", "Ti", "Ti", "Ti", "Ti", "Ti", "Ti", "Ti", "Ti", "Ti", "Ti", "Ti", "Ti"], "cell": [[11.7404, 0.0, 0.0], [-5.8702, 10.167485, 0.0], [0.0, 0.0, 13.9107]], "positions": [[0.000944, 0.003896, 0.004883], [0.000944, 1.718738, 2.361301], [0.000944, 0.003896, 4.604254], [0.000944, 1.686905, 6.960233], [0.000944, 0.003896, 9.316212], [0.000944, 1.718738, 11.559166], [-1.5004, 2.545894, 0.004883], [-1.470191, 4.237047, 2.330647], [-1.464689, 2.547184, 4.650982], [-1.462312, 4.24392, 6.960233], [-1.464689, 2.547184, 9.269484], [-1.470191, 4.237047, 11.58982], [-2.929517, 5.090317, 0.004883], [-2.938807, 6.780765, 2.330647], [-2.937309, 5.085818, 4.644238], [-2.928915, 6.784152, 6.960233], [-2.937309, 5.085818, 9.276228], [-2.938807, 6.780765, 11.58982], [-4.418493, 7.60018, 0.004883], [-4.38416, 9.31396, 2.361301], [-4.399521, 7.630462, 4.650982], [-4.411728, 9.329877, 6.960233], [-4.399521, 7.630462, 9.269484], [-4.38416, 9.31396, 11.559166], [2.953051, 0.033099, 0.004883], [2.963602, 1.714387, 2.355916], [2.936312, 0.001528, 4.650982], [2.937547, 1.699344, 6.960233], [2.936312, 0.001528, 9.269484], [2.963602, 1.714387, 11.56455], [1.502288, 2.545894, 0.004883], [1.47208, 4.237047, 2.330647], [1.466577, 2.547184, 4.650982], [1.4642, 4.24392, 6.960233], [1.466577, 2.547184, 9.269484], [1.47208, 4.237047, 11.58982], [0.000944, 5.072113, 0.004883], [0.000944, 6.782219, 2.312968], [0.000944, 5.091263, 4.636645], [0.000944, 6.782219, 6.960233], [0.000944, 5.091263, 9.283821], [0.000944, 6.782219, 11.607498], [-1.480051, 7.637273, 0.004883], [-1.467672, 9.328846, 2.330647], [-1.463467, 7.627698, 4.636645], [-1.46566, 9.318586, 6.960233], [-1.463467, 7.627698, 9.283821], [-1.467672, 9.328846, 11.58982], [5.871144, -0.00146, 0.004883], [5.871144, 1.705352, 2.328533], [5.871144, 0.007537, 4.644238], [5.871144, 1.694209, 6.960233], [5.871144, 0.007537, 9.276228], [5.871144, 1.705352, 11.591933], [4.410797, 2.549926, 0.004883], [4.409549, 4.23691, 2.328533], [4.408779, 2.548761, 4.653359], [4.399898, 4.242482, 6.960233], [4.408779, 2.548761, 9.267107], [4.409549, 4.23691, 11.591933], [2.931406, 5.090317, 0.004883], [2.940695, 6.780765, 2.330647], [2.939197, 5.085818, 4.644238], [2.930803, 6.784152, 6.960233], [2.939197, 5.085818, 9.276228], [2.940695, 6.780765, 11.58982], [1.48194, 7.637273, 0.004883], [1.46956, 9.328846, 2.330647], [1.465355, 7.627698, 4.636645], [1.467548, 9.318586, 6.960233], [1.465355, 7.627698, 9.283821], [1.46956, 9.328846, 11.58982], [8.789237, 0.033099, 0.004883], [8.778687, 1.714387, 2.355916], [8.805976, 0.001528, 4.650982], [8.804741, 1.699344, 6.960233], [8.805976, 0.001528, 9.269484], [8.778687, 1.714387, 11.56455], [7.331492, 2.549926, 0.004883], [7.33274, 4.23691, 2.328533], [7.333509, 2.548761, 4.653359], [7.342391, 4.242482, 6.960233], [7.333509, 2.548761, 9.267107], [7.33274, 4.23691, 11.591933], [5.871144, 5.079322, 0.004883], [5.871144, 6.750399, 2.355916], [5.871144, 5.081652, 4.653359], [5.871144, 6.780484, 6.960233], [5.871144, 5.081652, 9.267107], [5.871144, 6.750399, 11.56455], [4.420381, 7.60018, 0.004883], [4.386048, 9.31396, 2.361301], [4.401409, 7.630462, 4.650982], [4.413616, 9.329877, 6.960233], [4.401409, 7.630462, 9.269484], [4.386048, 9.31396, 11.559166]]}}, {"cell": "clean Σ13(31-40) tilt boundary", "k_mesh": [4, 3, 2], "energy_eV": -280478.9120762817, "stress_GPa": [[-3.136, -0.0759, -0.1435], [-0.0759, -0.3206, -0.0244], [-0.1435, -0.0244, -0.8672]], "total_site_moment_bohr_magnetons": 0.0, "start_made_by": "relaxation in the learned potential PET-MAD", "start_angstrom": {"symbols": ["Ti", "Ti", "Ti", "Ti", "Ti", "Ti", "Ti", "Ti", "Ti", "Ti", "Ti", "Ti", "Ti", "Ti", "Ti", "Ti", "Ti", "Ti", "Ti", "Ti", "Ti", "Ti", "Ti", "Ti", "Ti", "Ti", "Ti", "Ti", "Ti", "Ti", "Ti", "Ti", "Ti", "Ti", "Ti", "Ti", "Ti", "Ti", "Ti", "Ti", "Ti", "Ti", "Ti", "Ti", "Ti", "Ti", "Ti", "Ti", "Ti", "Ti", "Ti", "Ti", "Ti", "Ti", "Ti", "Ti", "Ti", "Ti", "Ti", "Ti", "Ti", "Ti", "Ti", "Ti", "Ti", "Ti", "Ti", "Ti", "Ti", "Ti", "Ti", "Ti", "Ti", "Ti", "Ti", "Ti", "Ti", "Ti", "Ti", "Ti", "Ti", "Ti", "Ti", "Ti", "Ti", "Ti", "Ti", "Ti", "Ti", "Ti", "Ti", "Ti", "Ti", "Ti", "Ti", "Ti", "Ti", "Ti", "Ti", "Ti", "Ti", "Ti", "Ti", "Ti", "Ti", "Ti", "Ti", "Ti", "Ti", "Ti", "Ti", "Ti"], "cell": [[9.2738, 0.0, 0.0], [0.0, 10.582654, 0.0], [2.086605, -4.938572, 19.524311]], "positions": [[8.28454, 0.054344, 15.128377], [10.50137, 6.194177, 14.885966], [7.538523, 2.852863, 15.818952], [10.363365, -1.494287, 15.483573], [8.005874, 5.680644, 16.382661], [10.213457, 1.228113, 16.4364], [7.984972, -2.030272, 17.153544], [10.044853, 4.093215, 16.814181], [7.900077, 0.761094, 18.014877], [10.309619, -3.689929, 17.655989], [7.80404, 3.67524, 18.53224], [10.24223, -0.876169, 18.376243], [7.956606, -4.107916, 19.294708], [10.191912, 2.090138, 19.084585], [1.199149, 3.616692, 0.462917], [3.434455, 9.814746, 0.252795], [1.148831, 6.582999, 1.17126], [3.587021, 2.03159, 1.015263], [1.081442, 9.396759, 1.891513], [3.490984, 4.945736, 1.532626], [1.346208, 1.613615, 2.733321], [3.40609, 7.737102, 2.393959], [1.177604, 4.478717, 3.111103], [3.385187, 0.026186, 3.164842], [1.027696, 7.201117, 4.06393], [3.852539, 2.853967, 3.72855], [0.889691, -0.487348, 4.661536], [3.106521, 5.652486, 4.419126], [9.22433, 2.667513, 14.161333], [3.19349, -2.632634, 14.402546], [8.777668, 5.357126, 13.477312], [1.925109, 0.89383, 13.749151], [9.54044, -2.452385, 12.815077], [2.073404, 3.833525, 13.125368], [9.078475, 0.382243, 12.218897], [2.203842, 6.518549, 12.106542], [9.113709, 3.333952, 11.418415], [2.378839, -1.214925, 11.834881], [9.151986, 6.068601, 10.530876], [2.144233, 1.670867, 11.042547], [9.231581, -1.655996, 10.125378], [2.240914, 4.457767, 10.149531], [9.150147, 1.249063, 9.397972], [2.15948, 7.362826, 9.422124], [9.246828, 4.035963, 8.504955], [2.239075, -0.361771, 9.016626], [9.012222, 6.921755, 7.712621], [2.277352, 2.372878, 8.129088], [9.187219, -0.811719, 7.44096], [2.312587, 5.324586, 7.328606], [9.317657, 1.873305, 6.422135], [1.850622, 8.159215, 6.732426], [9.465952, 4.813, 5.798351], [2.613393, 0.349703, 6.07019], [8.197571, 8.339464, 5.144956], [2.166732, 3.039317, 5.38617], [3.64764, 0.054344, 15.128377], [5.86447, 6.194177, 14.885966], [2.901623, 2.852863, 15.818952], [5.726465, -1.494287, 15.483573], [3.368974, 5.680644, 16.382661], [5.576557, 1.228113, 16.4364], [3.348072, -2.030272, 17.153544], [5.407953, 4.093215, 16.814181], [3.263177, 0.761094, 18.014877], [5.672719, -3.689929, 17.655989], [3.16714, 3.67524, 18.53224], [5.60533, -0.876169, 18.376243], [3.319706, -4.107916, 19.294708], [5.555012, 2.090138, 19.084585], [5.836049, 3.616692, 0.462917], [8.071355, 9.814746, 0.252795], [5.785731, 6.582999, 1.17126], [8.223921, 2.03159, 1.015263], [5.718342, 9.396759, 1.891513], [8.127884, 4.945736, 1.532626], [5.983108, 1.613615, 2.733321], [8.04299, 7.737102, 2.393959], [5.814504, 4.478717, 3.111103], [8.022087, 0.026186, 3.164842], [5.664596, 7.201117, 4.06393], [8.489439, 2.853967, 3.72855], [5.526591, -0.487348, 4.661536], [7.743421, 5.652486, 4.419126], [4.58743, 2.667513, 14.161333], [7.83039, -2.632634, 14.402546], [4.140768, 5.357126, 13.477312], [6.562009, 0.89383, 13.749151], [4.90354, -2.452385, 12.815077], [6.710304, 3.833525, 13.125368], [4.441575, 0.382243, 12.218897], [6.840742, 6.518549, 12.106542], [4.476809, 3.333952, 11.418415], [7.015739, -1.214925, 11.834881], [4.515086, 6.068601, 10.530876], [6.781133, 1.670867, 11.042547], [4.594681, -1.655996, 10.125378], [6.877814, 4.457767, 10.149531], [4.513247, 1.249063, 9.397972], [6.79638, 7.362826, 9.422124], [4.609928, 4.035963, 8.504955], [6.875975, -0.361771, 9.016626], [4.375322, 6.921755, 7.712621], [6.914252, 2.372878, 8.129088], [4.550319, -0.811719, 7.44096], [6.949487, 5.324586, 7.328606], [4.680757, 1.873305, 6.422135], [6.487522, 8.159215, 6.732426], [4.829052, 4.813, 5.798351], [7.250293, 0.349703, 6.07019], [3.560671, 8.339464, 5.144956], [6.803632, 3.039317, 5.38617]]}, "relaxed_by_dft_angstrom": {"symbols": ["Ti", "Ti", "Ti", "Ti", "Ti", "Ti", "Ti", "Ti", "Ti", "Ti", "Ti", "Ti", "Ti", "Ti", "Ti", "Ti", "Ti", "Ti", "Ti", "Ti", "Ti", "Ti", "Ti", "Ti", "Ti", "Ti", "Ti", "Ti", "Ti", "Ti", "Ti", "Ti", "Ti", "Ti", "Ti", "Ti", "Ti", "Ti", "Ti", "Ti", "Ti", "Ti", "Ti", "Ti", "Ti", "Ti", "Ti", "Ti", "Ti", "Ti", "Ti", "Ti", "Ti", "Ti", "Ti", "Ti", "Ti", "Ti", "Ti", "Ti", "Ti", "Ti", "Ti", "Ti", "Ti", "Ti", "Ti", "Ti", "Ti", "Ti", "Ti", "Ti", "Ti", "Ti", "Ti", "Ti", "Ti", "Ti", "Ti", "Ti", "Ti", "Ti", "Ti", "Ti", "Ti", "Ti", "Ti", "Ti", "Ti", "Ti", "Ti", "Ti", "Ti", "Ti", "Ti", "Ti", "Ti", "Ti", "Ti", "Ti", "Ti", "Ti", "Ti", "Ti", "Ti", "Ti", "Ti", "Ti", "Ti", "Ti", "Ti", "Ti"], "cell": [[9.2738, 0.0, 0.0], [0.0, 10.582654, 0.0], [2.086605, -4.938572, 19.524311]], "positions": [[8.266245, -0.003844, 15.125327], [10.488684, 6.119645, 14.911225], [7.601742, 2.863128, 15.837667], [10.343627, -1.551484, 15.533203], [7.991599, 5.681297, 16.443662], [10.244124, 1.194685, 16.413109], [7.950306, -2.040427, 17.19225], [10.093816, 4.073308, 16.882448], [7.910004, 0.767075, 17.980974], [10.285554, -3.683872, 17.661337], [7.833141, 3.657098, 18.557568], [10.222191, -0.878294, 18.394464], [7.947344, -4.088056, 19.29952], [10.214422, 2.043683, 19.083473], [1.176639, 3.663147, 0.464029], [3.443718, 9.794886, 0.247982], [1.16887, 6.585124, 1.153038], [3.55792, 2.049732, 0.989935], [1.105507, 9.390702, 1.886165], [3.481057, 4.939755, 1.566528], [1.297245, 1.633522, 2.665054], [3.440755, 7.747257, 2.355253], [1.146937, 4.512145, 3.134393], [3.399462, 0.025533, 3.103841], [1.047434, 7.258314, 4.0143], [3.789319, 2.843702, 3.709835], [0.902377, -0.412815, 4.636277], [3.124816, 5.710673, 4.422176], [9.23041, 2.62554, 14.116963], [3.206888, -2.692462, 14.452464], [8.82481, 5.311663, 13.444288], [1.936064, 0.812288, 13.72427], [9.512648, -2.419723, 12.813399], [2.11737, 3.764682, 13.100728], [9.10428, 0.410212, 12.159538], [2.169004, 6.491472, 12.125931], [9.143169, 3.333716, 11.389454], [2.366476, -1.235673, 11.780823], [9.128286, 6.096689, 10.534258], [2.159727, 1.670412, 11.020416], [9.245279, -1.649528, 10.119512], [2.241889, 4.450624, 10.15898], [9.149172, 1.256206, 9.388523], [2.145783, 7.356358, 9.427991], [9.231334, 4.036418, 8.527087], [2.262776, -0.389859, 9.013244], [9.024585, 6.942502, 7.76668], [2.247892, 2.373114, 8.158049], [9.222057, -0.784643, 7.421572], [2.286781, 5.296618, 7.387965], [9.273691, 1.942148, 6.446775], [1.878413, 8.126553, 6.734103], [9.454997, 4.894541, 5.823233], [2.566251, 0.395167, 6.103214], [8.184173, 8.399292, 5.095038], [2.160651, 3.08129, 5.43054], [3.629345, -0.003844, 15.125327], [5.851784, 6.119645, 14.911225], [2.964842, 2.863128, 15.837667], [5.706727, -1.551484, 15.533203], [3.354699, 5.681297, 16.443662], [5.607224, 1.194685, 16.413109], [3.313406, -2.040427, 17.19225], [5.456916, 4.073308, 16.882448], [3.273104, 0.767075, 17.980974], [5.648654, -3.683872, 17.661337], [3.196241, 3.657098, 18.557568], [5.585291, -0.878294, 18.394464], [3.310444, -4.088056, 19.29952], [5.577522, 2.043683, 19.083473], [5.813539, 3.663147, 0.464029], [8.080618, 9.794886, 0.247982], [5.80577, 6.585124, 1.153038], [8.19482, 2.049732, 0.989935], [5.742407, 9.390702, 1.886165], [8.117957, 4.939755, 1.566528], [5.934145, 1.633522, 2.665054], [8.077655, 7.747257, 2.355253], [5.783837, 4.512145, 3.134393], [8.036362, 0.025533, 3.103841], [5.684334, 7.258314, 4.0143], [8.426219, 2.843702, 3.709835], [5.539277, -0.412815, 4.636277], [7.761716, 5.710673, 4.422176], [4.59351, 2.62554, 14.116963], [7.843788, -2.692462, 14.452464], [4.18791, 5.311663, 13.444288], [6.572964, 0.812288, 13.72427], [4.875748, -2.419723, 12.813399], [6.75427, 3.764682, 13.100728], [4.46738, 0.410212, 12.159538], [6.805904, 6.491472, 12.125931], [4.506269, 3.333716, 11.389454], [7.003376, -1.235673, 11.780823], [4.491386, 6.096689, 10.534258], [6.796627, 1.670412, 11.020416], [4.608379, -1.649528, 10.119512], [6.878789, 4.450624, 10.15898], [4.512272, 1.256206, 9.388523], [6.782683, 7.356358, 9.427991], [4.594434, 4.036418, 8.527087], [6.899676, -0.389859, 9.013244], [4.387685, 6.942502, 7.76668], [6.884792, 2.373114, 8.158049], [4.585157, -0.784643, 7.421572], [6.923681, 5.296618, 7.387965], [4.636791, 1.942148, 6.446775], [6.515313, 8.126553, 6.734103], [4.818097, 4.894541, 5.823233], [7.203151, 0.395167, 6.103214], [3.547273, 8.399292, 5.095038], [6.797551, 3.08129, 5.43054]]}}, {"cell": "Σ13(31-40) tilt boundary with one In", "site": "in place of one Ti, 0.0 Å from site 17, 12 neighbours at 2.78–3.07 Å and the next at 4.05", "energy_from_the_grain_eV": -0.017, "k_mesh": [4, 3, 2], "energy_eV": -283586.9075993618, "stress_GPa": [[-3.4416, 0.0016, -0.2902], [0.0016, -0.5015, -0.0089], [-0.2902, -0.0089, -1.0996]], "total_site_moment_bohr_magnetons": 0.0, "start_made_by": "relaxation in the learned potential PET-MAD", "start_angstrom": {"symbols": ["Ti", "Ti", "Ti", "Ti", "In", "Ti", "Ti", "Ti", "Ti", "Ti", "Ti", "Ti", "Ti", "Ti", "Ti", "Ti", "Ti", "Ti", "Ti", "Ti", "Ti", "Ti", "Ti", "Ti", "Ti", "Ti", "Ti", "Ti", "Ti", "Ti", "Ti", "Ti", "Ti", "Ti", "Ti", "Ti", "Ti", "Ti", "Ti", "Ti", "Ti", "Ti", "Ti", "Ti", "Ti", "Ti", "Ti", "Ti", "Ti", "Ti", "Ti", "Ti", "Ti", "Ti", "Ti", "Ti", "Ti", "Ti", "Ti", "Ti", "Ti", "Ti", "Ti", "Ti", "Ti", "Ti", "Ti", "Ti", "Ti", "Ti", "Ti", "Ti", "Ti", "Ti", "Ti", "Ti", "Ti", "Ti", "Ti", "Ti", "Ti", "Ti", "Ti", "Ti", "Ti", "Ti", "Ti", "Ti", "Ti", "Ti", "Ti", "Ti", "Ti", "Ti", "Ti", "Ti", "Ti", "Ti", "Ti", "Ti", "Ti", "Ti", "Ti", "Ti", "Ti", "Ti", "Ti", "Ti", "Ti", "Ti", "Ti", "Ti"], "cell": [[9.2738, 0.0, 0.0], [0.0, 10.582654, 0.0], [2.086605, -4.938572, 19.524311]], "positions": [[8.263191, 0.007013, 15.12821], [10.468003, 6.121704, 14.929417], [7.676865, 2.909571, 15.782801], [10.354166, -1.521425, 15.518342], [7.970593, 5.754243, 16.504215], [10.248041, 1.222717, 16.405861], [7.947619, -1.968994, 17.187654], [10.207948, 4.07713, 16.995138], [7.919988, 0.817302, 17.979578], [10.318437, -3.655072, 17.705204], [7.881165, 3.68363, 18.608856], [10.2247, -0.854069, 18.388173], [7.955262, -4.105595, 19.351128], [10.239, 2.06394, 19.1014], [1.183033, 3.665619, 0.448048], [3.463598, 9.815911, 0.27727], [1.186216, 6.58038, 1.162849], [3.564191, 2.067375, 0.989421], [1.131737, 9.373082, 1.923695], [3.492517, 4.947458, 1.565322], [1.298692, 1.624502, 2.664722], [3.455209, 7.743259, 2.368562], [1.157258, 4.501265, 3.130872], [3.413957, 0.036392, 3.118676], [1.054231, 7.242436, 4.028799], [3.797631, 2.848323, 3.714018], [0.9113, -0.419498, 4.649914], [3.135457, 5.704573, 4.423269], [9.212083, 2.563126, 14.057029], [3.196593, -2.692632, 14.458491], [8.751342, 5.282425, 13.495292], [1.945763, 0.813045, 13.708919], [9.489147, -2.45467, 12.836796], [2.092549, 3.771911, 13.10228], [9.102949, 0.373921, 12.156945], [2.138697, 6.473675, 12.13332], [9.138235, 3.330101, 11.367634], [2.349362, -1.247235, 11.779694], [9.112615, 6.075675, 10.545269], [2.147458, 1.660751, 11.020353], [9.236382, -1.675038, 10.127029], [2.237087, 4.448713, 10.151412], [9.146743, 1.238099, 9.381611], [2.136691, 7.342153, 9.432107], [9.226656, 4.026394, 8.528101], [2.258073, -0.402729, 9.018603], [9.022348, 6.926965, 7.771696], [2.243786, 2.366176, 8.159273], [9.225063, -0.802846, 7.427732], [2.286109, 5.286549, 7.381686], [9.275991, 1.927237, 6.44833], [1.880109, 8.117294, 6.741385], [9.456146, 4.87837, 5.826709], [2.566955, 0.387387, 6.116614], [8.187115, 8.392835, 5.100794], [2.163231, 3.069632, 5.427477], [3.628476, 0.024635, 15.13043], [5.7629, 6.220064, 14.885165], [3.00179, 2.880267, 15.831639], [5.695043, -1.484078, 15.522943], [3.341358, 5.690328, 16.468691], [5.628114, 1.267376, 16.412027], [3.310918, -2.022069, 17.192614], [5.506774, 4.11831, 16.892075], [3.284724, 0.790866, 17.974689], [5.602157, -3.635978, 17.687403], [3.256219, 3.657127, 18.574772], [5.591493, -0.835247, 18.386054], [3.316002, -4.080074, 19.319772], [5.604642, 2.075363, 19.09508], [5.820851, 3.661744, 0.439274], [8.131, 9.791962, 0.298653], [5.82097, 6.584778, 1.159856], [8.19438, 2.06487, 0.99758], [5.760606, 9.387132, 1.896135], [8.127083, 4.939396, 1.571496], [5.936533, 1.634929, 2.668797], [8.087023, 7.738925, 2.377418], [5.790314, 4.506889, 3.131892], [8.047545, 0.031405, 3.124194], [5.690523, 7.249246, 4.030299], [8.440586, 2.844026, 3.719837], [5.546086, -0.420137, 4.645506], [7.769869, 5.704065, 4.427404], [4.600797, 2.644336, 14.119341], [7.808033, -2.672767, 14.474562], [4.145066, 5.317781, 13.448773], [6.580924, 0.828556, 13.712435], [4.854086, -2.406447, 12.810754], [6.732322, 3.756925, 13.027899], [4.461584, 0.415547, 12.152994], [6.798595, 6.504058, 12.142589], [4.48468, 3.32449, 11.382362], [6.990595, -1.234148, 11.783496], [4.480925, 6.092368, 10.543527], [6.794177, 1.667978, 11.012638], [4.600819, -1.654513, 10.11808], [6.866727, 4.443747, 10.15143], [4.507374, 1.249187, 9.385766], [6.773448, 7.346879, 9.429556], [4.588389, 4.029635, 8.526203], [6.898042, -0.399437, 9.014461], [4.384653, 6.931393, 7.770032], [6.882002, 2.367348, 8.154005], [4.588258, -0.794597, 7.425307], [6.921686, 5.288835, 7.384689], [4.637788, 1.932656, 6.445845], [6.517074, 8.119161, 6.741952], [4.821603, 4.883845, 5.823997], [7.202923, 0.386411, 6.115533], [3.544641, 8.396876, 5.095592], [6.802031, 3.0718, 5.427711]]}, "relaxed_by_dft_angstrom": {"symbols": ["Ti", "Ti", "Ti", "Ti", "In", "Ti", "Ti", "Ti", "Ti", "Ti", "Ti", "Ti", "Ti", "Ti", "Ti", "Ti", "Ti", "Ti", "Ti", "Ti", "Ti", "Ti", "Ti", "Ti", "Ti", "Ti", "Ti", "Ti", "Ti", "Ti", "Ti", "Ti", "Ti", "Ti", "Ti", "Ti", "Ti", "Ti", "Ti", "Ti", "Ti", "Ti", "Ti", "Ti", "Ti", "Ti", "Ti", "Ti", "Ti", "Ti", "Ti", "Ti", "Ti", "Ti", "Ti", "Ti", "Ti", "Ti", "Ti", "Ti", "Ti", "Ti", "Ti", "Ti", "Ti", "Ti", "Ti", "Ti", "Ti", "Ti", "Ti", "Ti", "Ti", "Ti", "Ti", "Ti", "Ti", "Ti", "Ti", "Ti", "Ti", "Ti", "Ti", "Ti", "Ti", "Ti", "Ti", "Ti", "Ti", "Ti", "Ti", "Ti", "Ti", "Ti", "Ti", "Ti", "Ti", "Ti", "Ti", "Ti", "Ti", "Ti", "Ti", "Ti", "Ti", "Ti", "Ti", "Ti", "Ti", "Ti", "Ti", "Ti"], "cell": [[9.2738, 0.0, 0.0], [0.0, 10.582654, 0.0], [2.086605, -4.938572, 19.524311]], "positions": [[8.255115, 0.005916, 15.139019], [10.50345, 6.122412, 14.916721], [7.674538, 2.834189, 15.809219], [10.36464, -1.521445, 15.511966], [7.998499, 5.692773, 16.414195], [10.25782, 1.211227, 16.406328], [7.943665, -2.001834, 17.175875], [10.198638, 4.070383, 16.984289], [7.922308, 0.793362, 17.97918], [10.330824, -3.68145, 17.692662], [7.874278, 3.681769, 18.610182], [10.238458, -0.874222, 18.3745], [7.976432, -4.111807, 19.346771], [10.246434, 2.045365, 19.099363], [1.191819, 3.658877, 0.453142], [3.454209, 9.799749, 0.299346], [1.192992, 6.585397, 1.167546], [3.575947, 2.063464, 0.994742], [1.128828, 9.377308, 1.940353], [3.500115, 4.941084, 1.561028], [1.305154, 1.625586, 2.657801], [3.458282, 7.738384, 2.37532], [1.15934, 4.506858, 3.131034], [3.412926, 0.036658, 3.128586], [1.055074, 7.243908, 4.043109], [3.795645, 2.846714, 3.711135], [0.907603, -0.405732, 4.656741], [3.130343, 5.703714, 4.428029], [9.223797, 2.581289, 14.089914], [3.175862, -2.662109, 14.426122], [8.777381, 5.302648, 13.465879], [1.942684, 0.821069, 13.70409], [9.495824, -2.443037, 12.828036], [2.097352, 3.772295, 13.098509], [9.089259, 0.384419, 12.15634], [2.149937, 6.484923, 12.128193], [9.135978, 3.325218, 11.380745], [2.335004, -1.234415, 11.754423], [9.107079, 6.083597, 10.5411], [2.138345, 1.666879, 11.014774], [9.218463, -1.666397, 10.118553], [2.232181, 4.447659, 10.14983], [9.135411, 1.243061, 9.387298], [2.129851, 7.349595, 9.431569], [9.218972, 4.031497, 8.532286], [2.247182, -0.395972, 9.007916], [9.021363, 6.931823, 7.768942], [2.238362, 2.374271, 8.156978], [9.211674, -0.791707, 7.422054], [2.282229, 5.29173, 7.386798], [9.272937, 1.936562, 6.45186], [1.886499, 8.12369, 6.750377], [9.452435, 4.880565, 5.828267], [2.566195, 0.392352, 6.113968], [8.182136, 8.396633, 5.095074], [2.159574, 3.073029, 5.427134], [3.614426, 0.03422, 15.150378], [5.740912, 6.279884, 14.904467], [2.980589, 2.880034, 15.842449], [5.696843, -1.47526, 15.510196], [3.359313, 5.685019, 16.474158], [5.615015, 1.259509, 16.416968], [3.324347, -2.052644, 17.180307], [5.487685, 4.101587, 16.88465], [3.28765, 0.779152, 17.989655], [5.647296, -3.663404, 17.679146], [3.253878, 3.651811, 18.589184], [5.592063, -0.846249, 18.385235], [3.334, -4.085519, 19.312488], [5.608595, 2.057649, 19.099204], [5.830031, 3.660049, 0.441468], [8.140685, 9.779605, 0.313996], [5.827534, 6.580171, 1.165384], [8.214244, 2.056448, 1.00313], [5.760341, 9.381796, 1.922084], [8.138083, 4.932751, 1.558624], [5.944915, 1.64099, 2.674547], [8.094479, 7.731073, 2.379708], [5.797211, 4.507219, 3.126389], [8.048339, 0.034089, 3.133114], [5.690384, 7.248633, 4.037434], [8.441393, 2.843734, 3.715706], [5.541124, -0.408667, 4.651903], [7.767175, 5.703688, 4.426648], [4.60028, 2.642901, 14.127105], [7.794322, -2.658764, 14.441242], [4.167378, 5.325889, 13.442778], [6.572505, 0.838831, 13.709129], [4.845547, -2.399124, 12.801925], [6.744764, 3.78167, 13.068539], [4.445052, 0.411731, 12.153676], [6.800583, 6.518169, 12.131523], [4.484571, 3.326591, 11.39997], [6.981294, -1.228887, 11.781461], [4.471235, 6.092572, 10.537006], [6.782259, 1.677473, 11.01713], [4.588275, -1.654231, 10.112277], [6.859492, 4.446838, 10.163721], [4.496382, 1.254792, 9.389833], [6.768845, 7.348028, 9.431124], [4.58631, 4.032073, 8.527892], [6.885095, -0.391885, 9.015609], [4.384335, 6.935147, 7.770359], [6.876782, 2.370346, 8.158028], [4.579807, -0.784905, 7.420222], [6.917087, 5.293794, 7.387349], [4.635776, 1.94175, 6.446162], [6.521997, 8.125008, 6.749836], [4.817166, 4.886671, 5.823624], [7.201743, 0.391782, 6.112351], [3.544443, 8.397531, 5.094728], [6.799284, 3.075552, 5.428789]]}}, {"cell": "Σ13(31-40) tilt boundary with one In", "site": "in place of one Ti, 0.1 Å from site 10, 12 neighbours at 2.79–3.18 Å and the next at 4.05", "energy_from_the_grain_eV": 0.034, "k_mesh": [4, 3, 2], "energy_eV": -283586.8589853052, "stress_GPa": [[-3.4839, -0.1519, -0.2224], [-0.1519, -0.714, -0.2088], [-0.2224, -0.2088, -0.8817]], "total_site_moment_bohr_magnetons": 0.0, "start_made_by": "relaxation in the learned potential PET-MAD", "start_angstrom": {"symbols": ["Ti", "Ti", "Ti", "Ti", "Ti", "Ti", "Ti", "Ti", "Ti", "Ti", "Ti", "Ti", "Ti", "Ti", "Ti", "Ti", "Ti", "Ti", "Ti", "Ti", "Ti", "Ti", "In", "Ti", "Ti", "Ti", "Ti", "Ti", "Ti", "Ti", "Ti", "Ti", "Ti", "Ti", "Ti", "Ti", "Ti", "Ti", "Ti", "Ti", "Ti", "Ti", "Ti", "Ti", "Ti", "Ti", "Ti", "Ti", "Ti", "Ti", "Ti", "Ti", "Ti", "Ti", "Ti", "Ti", "Ti", "Ti", "Ti", "Ti", "Ti", "Ti", "Ti", "Ti", "Ti", "Ti", "Ti", "Ti", "Ti", "Ti", "Ti", "Ti", "Ti", "Ti", "Ti", "Ti", "Ti", "Ti", "Ti", "Ti", "Ti", "Ti", "Ti", "Ti", "Ti", "Ti", "Ti", "Ti", "Ti", "Ti", "Ti", "Ti", "Ti", "Ti", "Ti", "Ti", "Ti", "Ti", "Ti", "Ti", "Ti", "Ti", "Ti", "Ti", "Ti", "Ti", "Ti", "Ti", "Ti", "Ti", "Ti", "Ti"], "cell": [[9.2738, 0.0, 0.0], [0.0, 10.582654, 0.0], [2.086605, -4.938572, 19.524311]], "positions": [[8.2757, -0.008035, 15.130154], [10.488333, 6.110235, 14.909078], [7.600104, 2.850805, 15.837184], [10.343193, -1.556847, 15.542399], [7.988802, 5.670606, 16.44145], [10.251202, 1.181078, 16.429612], [7.94453, -2.051135, 17.206212], [10.093367, 4.060652, 16.886256], [7.907194, 0.751243, 17.98975], [10.288318, -3.691259, 17.648869], [7.829118, 3.622741, 18.562171], [10.21849, -0.899639, 18.417022], [7.93825, -4.114574, 19.26051], [10.215063, 2.006007, 19.098848], [1.174147, 3.6033, 0.455024], [3.43534, 9.780324, 0.231832], [1.166347, 6.622945, 1.172331], [3.560356, 2.014088, 0.969149], [1.108135, 9.384605, 1.894064], [3.49073, 4.945018, 1.597711], [1.257751, 1.645585, 2.626271], [3.478509, 7.788702, 2.363919], [1.130728, 4.524214, 3.170783], [3.377989, 0.057867, 3.101888], [1.095464, 7.290698, 3.994645], [3.77722, 2.848192, 3.70003], [0.897374, -0.387682, 4.62998], [3.239191, 5.822079, 4.46205], [9.231138, 2.621902, 14.123278], [3.211062, -2.699795, 14.463461], [8.826027, 5.310649, 13.443379], [1.934897, 0.804434, 13.736254], [9.514391, -2.416265, 12.817408], [2.117474, 3.759473, 13.108976], [9.106212, 0.414009, 12.166715], [2.177254, 6.49406, 12.129728], [9.146862, 3.339638, 11.393585], [2.369381, -1.233387, 11.783748], [9.132638, 6.108857, 10.540132], [2.163856, 1.673272, 11.033038], [9.250855, -1.637638, 10.125192], [2.248181, 4.459245, 10.171184], [9.156629, 1.264995, 9.400228], [2.152439, 7.371858, 9.427693], [9.239396, 4.050118, 8.538188], [2.270556, -0.381147, 9.015381], [9.03733, 6.952261, 7.769415], [2.254573, 2.386126, 8.167053], [9.229239, -0.771547, 7.427644], [2.288622, 5.322593, 7.392855], [9.287381, 1.946407, 6.454657], [1.881379, 8.147959, 6.723082], [9.421174, 4.868539, 5.873433], [2.566846, 0.442105, 6.102694], [8.227224, 8.399235, 5.111032], [2.194595, 3.137693, 5.489121], [3.634416, -0.005203, 15.130405], [5.847549, 6.117576, 14.908692], [2.966864, 2.84875, 15.838795], [5.710664, -1.544865, 15.541745], [3.350767, 5.664189, 16.443769], [5.592575, 1.195667, 16.433832], [3.31144, -2.036753, 17.202468], [5.462966, 4.072114, 16.886136], [3.269556, 0.739086, 18.026464], [5.635027, -3.683133, 17.647033], [3.19778, 3.614036, 18.55423], [5.578845, -0.882242, 18.419278], [3.303138, -4.103895, 19.305176], [5.572913, 2.020307, 19.103364], [5.805095, 3.665204, 0.481546], [8.081791, 9.75898, 0.222552], [5.804551, 6.571903, 1.165757], [8.149556, 1.981236, 0.974874], [5.736185, 9.418893, 1.864392], [8.095591, 4.905377, 1.579296], [5.904591, 1.633854, 2.660066], [8.073828, 7.75588, 2.350139], [5.781998, 4.532629, 3.157831], [8.017549, -0.016844, 3.080584], [5.724299, 7.309261, 4.031137], [8.326465, 2.742396, 3.708134], [5.534261, -0.375244, 4.627102], [7.789109, 5.735005, 4.426082], [4.594107, 2.624641, 14.12096], [7.84523, -2.695846, 14.461355], [4.188968, 5.312225, 13.442488], [6.572757, 0.808662, 13.737989], [4.874758, -2.413981, 12.816102], [6.754643, 3.760798, 13.107874], [4.470648, 0.416639, 12.165921], [6.805388, 6.492741, 12.130692], [4.509323, 3.346714, 11.388795], [7.00582, -1.23267, 11.787466], [4.496574, 6.109581, 10.522418], [6.800673, 1.675482, 11.031579], [4.614482, -1.634692, 10.121902], [6.882771, 4.457791, 10.171143], [4.519101, 1.271513, 9.398018], [6.788817, 7.372365, 9.431836], [4.598507, 4.05174, 8.528912], [6.908586, -0.372938, 9.019229], [4.387058, 6.979614, 7.748073], [6.893231, 2.386981, 8.16686], [4.602768, -0.749988, 7.428366], [6.933527, 5.327543, 7.401865], [4.639593, 1.960857, 6.445819], [6.532194, 8.158861, 6.742177], [4.824526, 4.904798, 5.840969], [7.216894, 0.417304, 6.09094], [3.564182, 8.47495, 5.089539], [6.815437, 3.131179, 5.469324]]}, "relaxed_by_dft_angstrom": {"symbols": ["Ti", "Ti", "Ti", "Ti", "Ti", "Ti", "Ti", "Ti", "Ti", "Ti", "Ti", "Ti", "Ti", "Ti", "Ti", "Ti", "Ti", "Ti", "Ti", "Ti", "Ti", "Ti", "In", "Ti", "Ti", "Ti", "Ti", "Ti", "Ti", "Ti", "Ti", "Ti", "Ti", "Ti", "Ti", "Ti", "Ti", "Ti", "Ti", "Ti", "Ti", "Ti", "Ti", "Ti", "Ti", "Ti", "Ti", "Ti", "Ti", "Ti", "Ti", "Ti", "Ti", "Ti", "Ti", "Ti", "Ti", "Ti", "Ti", "Ti", "Ti", "Ti", "Ti", "Ti", "Ti", "Ti", "Ti", "Ti", "Ti", "Ti", "Ti", "Ti", "Ti", "Ti", "Ti", "Ti", "Ti", "Ti", "Ti", "Ti", "Ti", "Ti", "Ti", "Ti", "Ti", "Ti", "Ti", "Ti", "Ti", "Ti", "Ti", "Ti", "Ti", "Ti", "Ti", "Ti", "Ti", "Ti", "Ti", "Ti", "Ti", "Ti", "Ti", "Ti", "Ti", "Ti", "Ti", "Ti", "Ti", "Ti", "Ti", "Ti"], "cell": [[9.2738, 0.0, 0.0], [0.0, 10.582654, 0.0], [2.086605, -4.938572, 19.524311]], "positions": [[8.273177, -0.011742, 15.130588], [10.491274, 6.104309, 14.904636], [7.597981, 2.844817, 15.843619], [10.34038, -1.563947, 15.532351], [7.988168, 5.663771, 16.431421], [10.250423, 1.174221, 16.435051], [7.942209, -2.049534, 17.200585], [10.090889, 4.05287, 16.87928], [7.90419, 0.754735, 17.991165], [10.284903, -3.699064, 17.63575], [7.828626, 3.637336, 18.558363], [10.213005, -0.904379, 18.394653], [7.934106, -4.109476, 19.263851], [10.204089, 2.021721, 19.098922], [1.160991, 3.603733, 0.461727], [3.43554, 9.7893, 0.227943], [1.16469, 6.620284, 1.186352], [3.555476, 2.019706, 0.95314], [1.102223, 9.401063, 1.885804], [3.484286, 4.954161, 1.593936], [1.26834, 1.638369, 2.642871], [3.466949, 7.787693, 2.367592], [1.132226, 4.501631, 3.198127], [3.388773, 0.043636, 3.08775], [1.090343, 7.279523, 4.015935], [3.789308, 2.837574, 3.7231], [0.903191, -0.387702, 4.623191], [3.256119, 5.822458, 4.456046], [9.228731, 2.615992, 14.125753], [3.2136, -2.703549, 14.466217], [8.828879, 5.308221, 13.443667], [1.935746, 0.806425, 13.739128], [9.510593, -2.421067, 12.812647], [2.119292, 3.759122, 13.119098], [9.110611, 0.41191, 12.168205], [2.176838, 6.490839, 12.132863], [9.149661, 3.342785, 11.40117], [2.370297, -1.232128, 11.784314], [9.135382, 6.111873, 10.537545], [2.168092, 1.676989, 11.033425], [9.252166, -1.638647, 10.120954], [2.251716, 4.459566, 10.173771], [9.159655, 1.273027, 9.401154], [2.158731, 7.373177, 9.43161], [9.241739, 4.054261, 8.547137], [2.274046, -0.375275, 9.0135], [9.035441, 6.960111, 7.774349], [2.259729, 2.390113, 8.16781], [9.241851, -0.760263, 7.422753], [2.285846, 5.323471, 7.406645], [9.284804, 1.959041, 6.468386], [1.887822, 8.160327, 6.726369], [9.425823, 4.880833, 5.865578], [2.575261, 0.439756, 6.093897], [8.229161, 8.410272, 5.10771], [2.20271, 3.150654, 5.472626], [3.627194, -0.015032, 15.140109], [5.850161, 6.111621, 14.907226], [2.967674, 2.844687, 15.852114], [5.709519, -1.551452, 15.530646], [3.34897, 5.659736, 16.440423], [5.592612, 1.183051, 16.437792], [3.313861, -2.040226, 17.192305], [5.459142, 4.061969, 16.883368], [3.266217, 0.745573, 18.034706], [5.641359, -3.69333, 17.640298], [3.189634, 3.637266, 18.550382], [5.581584, -0.884091, 18.407732], [3.297314, -4.11101, 19.284333], [5.571632, 2.041637, 19.09916], [5.794452, 3.665431, 0.476129], [8.072363, 9.770911, 0.224445], [5.798685, 6.571537, 1.169176], [8.146975, 1.991309, 0.967147], [5.732286, 9.407028, 1.859988], [8.076917, 4.903839, 1.572514], [5.893059, 1.629072, 2.63154], [8.057572, 7.765876, 2.347192], [5.779758, 4.527907, 3.130467], [8.014709, -0.015268, 3.062788], [5.727576, 7.311898, 4.035183], [8.30455, 2.7289, 3.698759], [5.547226, -0.365319, 4.628237], [7.779555, 5.738991, 4.437174], [4.592918, 2.616411, 14.127189], [7.845464, -2.698446, 14.459743], [4.193035, 5.308119, 13.44248], [6.574807, 0.807215, 13.740995], [4.871683, -2.41861, 12.811284], [6.755223, 3.761599, 13.1193], [4.473252, 0.414649, 12.173709], [6.807706, 6.491861, 12.133707], [4.511203, 3.3444, 11.399281], [7.00778, -1.231685, 11.787634], [4.498312, 6.111253, 10.528642], [6.803743, 1.676491, 11.036513], [4.618405, -1.628239, 10.122868], [6.886269, 4.458467, 10.176936], [4.522928, 1.273019, 9.402568], [6.786665, 7.372547, 9.433754], [4.601705, 4.057882, 8.536015], [6.914607, -0.370667, 9.015396], [4.391871, 6.975695, 7.743397], [6.891942, 2.391726, 8.172805], [4.610123, -0.753887, 7.436446], [6.929601, 5.314007, 7.414432], [4.656893, 1.955973, 6.462982], [6.536009, 8.151917, 6.741466], [4.816838, 4.908288, 5.852004], [7.226412, 0.419066, 6.091504], [3.57152, 8.485933, 5.099834], [6.812917, 3.11209, 5.45099]]}}, {"cell": "Σ13(31-40) tilt boundary with one In", "site": "in place of one Ti, 0.1 Å from site 16, 12 neighbours at 2.77–3.03 Å and the next at 4.05", "energy_from_the_grain_eV": 0.092, "k_mesh": [4, 3, 2], "energy_eV": -283586.7971736377, "stress_GPa": [[-3.3709, -0.1645, -0.2594], [-0.1645, -0.5145, -0.0214], [-0.2594, -0.0214, -1.1589]], "total_site_moment_bohr_magnetons": 0.0, "start_made_by": "relaxation in the learned potential PET-MAD", "start_angstrom": {"symbols": ["Ti", "Ti", "Ti", "Ti", "Ti", "Ti", "Ti", "Ti", "Ti", "Ti", "Ti", "Ti", "Ti", "Ti", "Ti", "Ti", "Ti", "Ti", "Ti", "Ti", "Ti", "Ti", "Ti", "Ti", "Ti", "Ti", "Ti", "Ti", "Ti", "Ti", "Ti", "Ti", "Ti", "Ti", "In", "Ti", "Ti", "Ti", "Ti", "Ti", "Ti", "Ti", "Ti", "Ti", "Ti", "Ti", "Ti", "Ti", "Ti", "Ti", "Ti", "Ti", "Ti", "Ti", "Ti", "Ti", "Ti", "Ti", "Ti", "Ti", "Ti", "Ti", "Ti", "Ti", "Ti", "Ti", "Ti", "Ti", "Ti", "Ti", "Ti", "Ti", "Ti", "Ti", "Ti", "Ti", "Ti", "Ti", "Ti", "Ti", "Ti", "Ti", "Ti", "Ti", "Ti", "Ti", "Ti", "Ti", "Ti", "Ti", "Ti", "Ti", "Ti", "Ti", "Ti", "Ti", "Ti", "Ti", "Ti", "Ti", "Ti", "Ti", "Ti", "Ti", "Ti", "Ti", "Ti", "Ti", "Ti", "Ti", "Ti", "Ti"], "cell": [[9.2738, 0.0, 0.0], [0.0, 10.582654, 0.0], [2.086605, -4.938572, 19.524311]], "positions": [[8.341742, -0.021418, 15.097118], [10.481878, 6.136012, 14.927359], [7.627739, 2.8361, 15.824033], [10.369259, -1.552571, 15.61989], [7.998041, 5.660286, 16.457433], [10.25784, 1.217371, 16.416354], [7.953726, -2.04468, 17.219936], [10.110634, 4.083529, 16.899065], [7.928369, 0.750103, 17.979091], [10.292324, -3.676193, 17.677702], [7.845383, 3.635454, 18.561335], [10.232451, -0.879239, 18.418042], [7.954952, -4.102003, 19.316701], [10.226783, 2.039182, 19.093701], [1.183105, 3.661439, 0.475993], [3.455537, 9.783515, 0.25052], [1.176131, 6.571932, 1.155715], [3.561641, 2.043182, 0.998765], [1.109905, 9.382899, 1.888088], [3.485146, 4.933023, 1.585951], [1.299686, 1.631019, 2.6753], [3.44184, 7.736826, 2.357828], [1.143876, 4.507743, 3.147347], [3.401721, 0.020025, 3.099202], [1.043032, 7.247558, 4.018877], [3.790569, 2.837079, 3.720763], [0.897193, -0.421044, 4.630647], [3.122051, 5.704727, 4.436492], [9.278315, 2.661407, 14.125037], [3.186235, -2.659853, 14.439514], [8.831496, 5.319421, 13.44474], [2.034154, 0.928613, 13.755376], [9.453011, -2.367153, 12.873069], [2.132934, 3.823345, 13.111147], [9.115485, 0.497663, 12.15036], [2.152116, 6.566394, 12.132929], [9.144611, 3.377521, 11.404524], [2.316706, -1.174158, 11.771014], [9.121036, 6.136032, 10.547741], [2.197855, 1.697226, 10.99817], [9.230536, -1.600825, 10.095712], [2.230594, 4.484133, 10.18063], [9.153013, 1.221518, 9.353229], [2.12458, 7.378453, 9.425867], [9.22027, 4.029152, 8.568223], [2.271399, -0.383804, 8.956271], [9.010147, 6.941205, 7.76954], [2.238263, 2.392103, 8.162393], [9.217935, -0.800155, 7.419748], [2.275778, 5.293269, 7.403326], [9.274084, 1.933542, 6.461423], [1.870185, 8.116179, 6.725787], [9.447497, 4.881098, 5.845378], [2.562812, 0.393834, 6.087199], [8.176395, 8.396866, 5.085646], [2.157815, 3.081794, 5.432811], [3.680984, 0.007034, 15.130588], [5.851422, 6.120999, 14.932768], [2.991789, 2.884491, 15.84721], [5.727762, -1.544472, 15.542084], [3.364942, 5.700247, 16.454682], [5.646111, 1.181364, 16.418485], [3.33479, -2.043416, 17.206156], [5.475661, 4.07025, 16.897148], [3.285778, 0.768906, 17.975727], [5.662811, -3.688293, 17.676394], [3.207352, 3.656998, 18.569667], [5.589861, -0.876679, 18.413948], [3.319458, -4.092329, 19.309172], [5.588245, 2.033642, 19.087173], [5.818544, 3.656337, 0.476533], [8.088111, 9.788947, 0.254575], [5.811566, 6.571307, 1.156294], [8.19925, 2.045295, 1.004667], [5.747497, 9.375601, 1.892127], [8.121035, 4.936357, 1.585707], [5.936065, 1.62879, 2.67635], [8.082274, 7.736605, 2.359074], [5.783248, 4.50489, 3.146976], [8.037532, 0.021058, 3.103702], [5.68094, 7.24731, 4.012573], [8.42647, 2.838265, 3.722117], [5.531965, -0.419169, 4.633797], [7.758034, 5.705513, 4.440508], [4.612457, 2.631332, 14.12954], [7.857858, -2.734897, 14.496198], [4.192771, 5.339809, 13.446142], [6.590222, 0.810841, 13.721422], [4.847726, -2.407326, 12.821274], [6.749722, 3.777156, 13.119336], [4.480395, 0.415223, 12.154555], [6.804674, 6.507587, 12.144685], [4.504603, 3.335693, 11.40086], [6.913617, -1.243844, 11.694387], [4.484055, 6.109421, 10.549741], [6.769013, 1.676782, 10.982691], [4.568409, -1.646199, 10.1139], [6.873927, 4.464534, 10.181333], [4.51261, 1.254799, 9.381228], [6.773698, 7.375578, 9.428582], [4.583755, 4.030792, 8.557778], [6.863549, -0.405642, 8.943211], [4.373599, 6.936182, 7.776734], [6.884242, 2.382712, 8.159985], [4.570399, -0.804851, 7.394719], [6.913448, 5.286515, 7.406102], [4.633171, 1.932978, 6.462479], [6.501615, 8.108846, 6.7168], [4.810877, 4.882057, 5.841746], [7.201267, 0.39522, 6.091378], [3.538556, 8.392268, 5.08551], [6.790964, 3.078412, 5.432657]]}, "relaxed_by_dft_angstrom": {"symbols": ["Ti", "Ti", "Ti", "Ti", "Ti", "Ti", "Ti", "Ti", "Ti", "Ti", "Ti", "Ti", "Ti", "Ti", "Ti", "Ti", "Ti", "Ti", "Ti", "Ti", "Ti", "Ti", "Ti", "Ti", "Ti", "Ti", "Ti", "Ti", "Ti", "Ti", "Ti", "Ti", "Ti", "Ti", "In", "Ti", "Ti", "Ti", "Ti", "Ti", "Ti", "Ti", "Ti", "Ti", "Ti", "Ti", "Ti", "Ti", "Ti", "Ti", "Ti", "Ti", "Ti", "Ti", "Ti", "Ti", "Ti", "Ti", "Ti", "Ti", "Ti", "Ti", "Ti", "Ti", "Ti", "Ti", "Ti", "Ti", "Ti", "Ti", "Ti", "Ti", "Ti", "Ti", "Ti", "Ti", "Ti", "Ti", "Ti", "Ti", "Ti", "Ti", "Ti", "Ti", "Ti", "Ti", "Ti", "Ti", "Ti", "Ti", "Ti", "Ti", "Ti", "Ti", "Ti", "Ti", "Ti", "Ti", "Ti", "Ti", "Ti", "Ti", "Ti", "Ti", "Ti", "Ti", "Ti", "Ti", "Ti", "Ti", "Ti", "Ti"], "cell": [[9.2738, 0.0, 0.0], [0.0, 10.582654, 0.0], [2.086605, -4.938572, 19.524311]], "positions": [[8.356029, -0.002997, 15.086793], [10.488147, 6.143558, 14.931907], [7.609749, 2.843429, 15.82192], [10.351784, -1.538801, 15.582826], [8.003773, 5.66634, 16.449977], [10.256342, 1.225975, 16.422908], [7.955656, -2.050764, 17.209531], [10.110745, 4.079838, 16.887489], [7.934513, 0.747893, 17.977171], [10.297573, -3.679135, 17.674808], [7.858063, 3.640303, 18.557641], [10.240714, -0.883756, 18.400278], [7.958092, -4.101914, 19.306644], [10.230139, 2.035802, 19.096403], [1.185821, 3.651399, 0.476798], [3.457639, 9.782195, 0.259547], [1.184048, 6.577377, 1.161454], [3.569908, 2.045602, 1.001684], [1.111679, 9.382798, 1.894934], [3.493261, 4.930967, 1.576744], [1.301922, 1.629475, 2.673598], [3.448705, 7.737277, 2.361741], [1.152042, 4.509682, 3.141522], [3.403676, 0.016493, 3.101496], [1.044135, 7.250808, 4.028799], [3.793106, 2.835699, 3.722241], [0.897039, -0.414272, 4.638318], [3.124391, 5.707289, 4.428499], [9.287099, 2.681244, 14.153175], [3.199283, -2.682064, 14.456573], [8.832429, 5.328171, 13.439511], [2.063966, 1.003709, 13.734871], [9.447286, -2.429302, 12.845165], [2.131745, 3.847305, 13.124479], [9.082818, 0.439357, 12.220524], [2.163627, 6.564242, 12.125623], [9.164584, 3.359442, 11.404905], [2.325697, -1.18371, 11.789786], [9.121618, 6.117562, 10.551683], [2.167476, 1.686246, 10.998209], [9.217972, -1.626404, 10.080394], [2.239251, 4.486818, 10.169281], [9.140062, 1.229204, 9.355322], [2.121712, 7.366738, 9.420335], [9.221589, 4.04129, 8.556912], [2.262559, -0.378331, 8.966466], [9.013677, 6.934706, 7.759599], [2.235804, 2.395403, 8.161136], [9.205573, -0.787479, 7.41381], [2.277435, 5.295761, 7.395271], [9.273105, 1.946477, 6.446259], [1.874757, 8.123252, 6.735098], [9.445167, 4.879947, 5.836161], [2.561701, 0.400128, 6.089108], [8.176006, 8.398285, 5.091718], [2.161056, 3.085055, 5.431452], [3.64445, 0.003977, 15.151235], [5.85349, 6.121901, 14.93253], [2.998047, 2.88514, 15.856919], [5.727101, -1.552377, 15.553837], [3.374954, 5.683195, 16.45779], [5.621945, 1.181771, 16.429513], [3.334088, -2.046281, 17.196788], [5.488063, 4.074445, 16.912969], [3.292415, 0.760441, 18.000305], [5.664715, -3.690102, 17.67914], [3.21307, 3.650747, 18.568286], [5.593964, -0.885138, 18.419412], [3.325819, -4.092324, 19.309732], [5.597684, 2.037966, 19.091599], [5.828213, 3.656255, 0.468488], [8.093147, 9.788926, 0.25407], [5.81826, 6.573591, 1.157581], [8.201807, 2.04058, 0.99975], [5.754181, 9.37702, 1.890431], [8.13082, 4.935026, 1.574456], [5.936527, 1.627069, 2.66995], [8.087608, 7.735087, 2.361544], [5.789983, 4.505481, 3.138253], [8.038191, 0.020999, 3.109918], [5.683838, 7.252516, 4.018641], [8.424231, 2.839306, 3.712164], [5.52779, -0.409899, 4.637481], [7.756545, 5.70596, 4.433987], [4.628087, 2.650421, 14.143428], [7.845288, -2.714019, 14.467499], [4.20387, 5.346443, 13.435089], [6.530313, 0.777227, 13.755442], [4.860021, -2.399506, 12.829176], [6.742541, 3.787418, 13.102236], [4.467866, 0.413561, 12.13186], [6.795122, 6.506429, 12.142402], [4.495378, 3.32404, 11.40785], [6.914816, -1.24571, 11.693468], [4.484704, 6.107517, 10.542892], [6.761538, 1.681652, 11.00793], [4.553487, -1.659508, 10.10515], [6.86986, 4.44896, 10.186397], [4.507773, 1.26785, 9.377652], [6.765977, 7.35445, 9.426244], [4.588153, 4.035338, 8.546062], [6.842921, -0.406588, 8.955836], [4.376787, 6.937507, 7.775542], [6.884902, 2.380996, 8.154092], [4.557991, -0.795355, 7.394516], [6.914286, 5.289007, 7.401558], [4.634078, 1.938796, 6.468334], [6.508671, 8.120055, 6.727092], [4.810866, 4.889013, 5.834344], [7.199181, 0.401426, 6.091912], [3.539993, 8.392779, 5.089365], [6.789343, 3.081411, 5.430589]]}}, {"cell": "clean (10-11) twin boundary", "k_mesh": [4, 6, 1], "energy_eV": -210366.14538684112, "stress_GPa": [[1.9174, 0.0083, -0.1148], [0.0083, -0.379, 0.297], [-0.1148, 0.297, -0.4918]], "total_site_moment_bohr_magnetons": 0.0, "start_made_by": "relaxation in the learned potential PET-MAD", "start_angstrom": {"symbols": ["Ti", "Ti", "Ti", "Ti", "Ti", "Ti", "Ti", "Ti", "Ti", "Ti", "Ti", "Ti", "Ti", "Ti", "Ti", "Ti", "Ti", "Ti", "Ti", "Ti", "Ti", "Ti", "Ti", "Ti", "Ti", "Ti", "Ti", "Ti", "Ti", "Ti", "Ti", "Ti", "Ti", "Ti", "Ti", "Ti", "Ti", "Ti", "Ti", "Ti", "Ti", "Ti", "Ti", "Ti", "Ti", "Ti", "Ti", "Ti", "Ti", "Ti", "Ti", "Ti", "Ti", "Ti", "Ti", "Ti", "Ti", "Ti", "Ti", "Ti", "Ti", "Ti", "Ti", "Ti", "Ti", "Ti", "Ti", "Ti", "Ti", "Ti", "Ti", "Ti", "Ti", "Ti", "Ti", "Ti", "Ti", "Ti", "Ti", "Ti", "Ti", "Ti", "Ti", "Ti"], "cell": [[8.8053, -0.0, 0.0], [-1.46755, 5.287906, 0.0], [-0.073378, 0.969449, 31.313173]], "positions": [[3.486124, 5.436102, 23.640529], [3.490704, 1.723911, 25.576501], [2.013436, 4.234139, 25.853377], [0.542851, 2.951038, 27.968863], [3.483304, 5.728514, 27.950425], [2.016021, 4.259084, 30.094539], [0.551189, 1.717879, 30.318815], [3.560421, 4.540173, 1.024664], [2.095589, 1.998968, 1.24894], [0.628306, 0.529538, 3.393053], [3.568759, 3.307015, 3.374616], [2.098174, 2.023913, 5.490102], [3.556006, 4.534141, 5.766978], [0.625486, 0.82195, 7.702949], [2.029194, 2.969499, 23.308551], [0.556047, 1.35005, 21.420337], [3.504996, 4.187497, 21.060325], [2.030999, 2.549173, 19.199311], [2.048123, 5.394744, 18.825165], [3.50841, 3.748591, 16.974285], [2.059592, 1.309107, 16.595718], [2.052018, 4.948945, 14.74776], [0.6032, 2.509461, 14.369194], [2.063487, 0.863308, 12.518314], [2.080611, 3.708879, 12.144168], [0.606614, 2.070555, 10.283154], [3.555563, 4.908002, 9.923141], [2.082416, 3.288553, 8.034928], [6.421224, 5.436102, 23.640529], [6.425804, 1.723911, 25.576501], [4.948536, 4.234139, 25.853377], [3.477951, 2.951038, 27.968863], [6.418404, 5.728514, 27.950425], [4.951121, 4.259084, 30.094539], [3.486289, 1.717879, 30.318815], [6.495521, 4.540173, 1.024664], [5.030689, 1.998968, 1.24894], [3.563406, 0.529538, 3.393053], [6.503859, 3.307015, 3.374616], [5.033274, 2.023913, 5.490102], [6.491106, 4.534141, 5.766978], [3.560586, 0.82195, 7.702949], [4.964294, 2.969499, 23.308551], [3.491147, 1.35005, 21.420337], [6.440096, 4.187497, 21.060325], [4.966099, 2.549173, 19.199311], [4.983223, 5.394744, 18.825165], [6.44351, 3.748591, 16.974285], [4.994692, 1.309107, 16.595718], [4.987118, 4.948945, 14.74776], [3.5383, 2.509461, 14.369194], [4.998587, 0.863308, 12.518314], [5.015711, 3.708879, 12.144168], [3.541714, 2.070555, 10.283154], [6.490663, 4.908002, 9.923141], [5.017516, 3.288553, 8.034928], [0.551024, 5.436102, 23.640529], [0.555604, 1.723911, 25.576501], [-0.921664, 4.234139, 25.853377], [6.413051, 2.951038, 27.968863], [0.548204, 5.728514, 27.950425], [-0.919079, 4.259084, 30.094539], [6.421389, 1.717879, 30.318815], [0.625321, 4.540173, 1.024664], [7.965789, 1.998968, 1.24894], [6.498506, 0.529538, 3.393053], [0.633659, 3.307015, 3.374616], [7.968374, 2.023913, 5.490102], [0.620906, 4.534141, 5.766978], [6.495686, 0.82195, 7.702949], [7.899394, 2.969499, 23.308551], [6.426247, 1.35005, 21.420337], [0.569896, 4.187497, 21.060325], [7.901199, 2.549173, 19.199311], [-0.886977, 5.394744, 18.825165], [0.57331, 3.748591, 16.974285], [7.929792, 1.309107, 16.595718], [-0.883082, 4.948945, 14.74776], [6.4734, 2.509461, 14.369194], [7.933687, 0.863308, 12.518314], [-0.854489, 3.708879, 12.144168], [6.476814, 2.070555, 10.283154], [0.620463, 4.908002, 9.923141], [-0.852684, 3.288553, 8.034928]]}, "relaxed_by_dft_angstrom": {"symbols": ["Ti", "Ti", "Ti", "Ti", "Ti", "Ti", "Ti", "Ti", "Ti", "Ti", "Ti", "Ti", "Ti", "Ti", "Ti", "Ti", "Ti", "Ti", "Ti", "Ti", "Ti", "Ti", "Ti", "Ti", "Ti", "Ti", "Ti", "Ti", "Ti", "Ti", "Ti", "Ti", "Ti", "Ti", "Ti", "Ti", "Ti", "Ti", "Ti", "Ti", "Ti", "Ti", "Ti", "Ti", "Ti", "Ti", "Ti", "Ti", "Ti", "Ti", "Ti", "Ti", "Ti", "Ti", "Ti", "Ti", "Ti", "Ti", "Ti", "Ti", "Ti", "Ti", "Ti", "Ti", "Ti", "Ti", "Ti", "Ti", "Ti", "Ti", "Ti", "Ti", "Ti", "Ti", "Ti", "Ti", "Ti", "Ti", "Ti", "Ti", "Ti", "Ti", "Ti", "Ti"], "cell": [[8.8053, 0.0, 0.0], [-1.46755, 5.287906, 0.0], [-0.073378, 0.969449, 31.313173]], "positions": [[3.495286, 5.414456, 23.63594], [3.494652, 1.707471, 25.536297], [2.023453, 4.215751, 25.852533], [0.554068, 2.956346, 27.962268], [3.489871, 5.748814, 27.931642], [2.02027, 4.261156, 30.074581], [0.552258, 1.728696, 30.354635], [3.559352, 4.529356, 0.988843], [2.09134, 1.996896, 1.268897], [0.621739, 0.509238, 3.411836], [3.557542, 3.301706, 3.381211], [2.088157, 2.042301, 5.490946], [3.552058, 4.550581, 5.807181], [0.616324, 0.843596, 7.707539], [2.031868, 2.946477, 23.2965], [0.565775, 1.336462, 21.414758], [3.506016, 4.17412, 21.056302], [2.039961, 2.541914, 19.194436], [2.046486, 5.387071, 18.822816], [3.515363, 3.746804, 16.9704], [2.055124, 1.305577, 16.597514], [2.056486, 4.952475, 14.745965], [0.596247, 2.511248, 14.373079], [2.065124, 0.870981, 12.520663], [2.071649, 3.716138, 12.149042], [0.605594, 2.083932, 10.287177], [3.545835, 4.92159, 9.92872], [2.079742, 3.311575, 8.046978], [6.430386, 5.414456, 23.63594], [6.429752, 1.707471, 25.536297], [4.958553, 4.215751, 25.852533], [3.489168, 2.956346, 27.962268], [6.424971, 5.748814, 27.931642], [4.95537, 4.261156, 30.074581], [3.487358, 1.728696, 30.354635], [6.494452, 4.529356, 0.988843], [5.02644, 1.996896, 1.268897], [3.556839, 0.509238, 3.411836], [6.492642, 3.301706, 3.381211], [5.023257, 2.042301, 5.490946], [6.487158, 4.550581, 5.807181], [3.551424, 0.843596, 7.707539], [4.966968, 2.946477, 23.2965], [3.500875, 1.336462, 21.414758], [6.441116, 4.17412, 21.056302], [4.975061, 2.541914, 19.194436], [4.981586, 5.387071, 18.822816], [6.450463, 3.746804, 16.9704], [4.990224, 1.305577, 16.597514], [4.991586, 4.952475, 14.745965], [3.531347, 2.511248, 14.373079], [5.000224, 0.870981, 12.520663], [5.006749, 3.716138, 12.149042], [3.540694, 2.083932, 10.287177], [6.480935, 4.92159, 9.92872], [5.014842, 3.311575, 8.046978], [0.560186, 5.414456, 23.63594], [0.559552, 1.707471, 25.536297], [-0.911647, 4.215751, 25.852533], [6.424268, 2.956346, 27.962268], [0.554771, 5.748814, 27.931642], [-0.91483, 4.261156, 30.074581], [6.422458, 1.728696, 30.354635], [0.624252, 4.529356, 0.988843], [7.96154, 1.996896, 1.268897], [6.491939, 0.509238, 3.411836], [0.622442, 3.301706, 3.381211], [7.958357, 2.042301, 5.490946], [0.616958, 4.550581, 5.807181], [6.486524, 0.843596, 7.707539], [7.902068, 2.946477, 23.2965], [6.435975, 1.336462, 21.414758], [0.570916, 4.17412, 21.056302], [7.910161, 2.541914, 19.194436], [-0.888614, 5.387071, 18.822816], [0.580263, 3.746804, 16.9704], [7.925324, 1.305577, 16.597514], [-0.878614, 4.952475, 14.745965], [6.466447, 2.511248, 14.373079], [7.935324, 0.870981, 12.520663], [-0.863451, 3.716138, 12.149042], [6.475794, 2.083932, 10.287177], [0.610735, 4.92159, 9.92872], [-0.855358, 3.311575, 8.046978]]}}, {"cell": "(10-11) twin boundary with one In", "site": "in place of one Ti, 0.1 Å from site 5, with like sites only 2.82 Å apart, 12 neighbours at 2.81–3.02 Å and the next at 4.08", "energy_from_the_grain_eV": -0.13, "k_mesh": [4, 6, 1], "energy_eV": -213474.25254693918, "stress_GPa": [[1.5545, 0.0153, -0.123], [0.0153, -0.6392, 0.2512], [-0.123, 0.2512, -0.8045]], "total_site_moment_bohr_magnetons": 0.0, "start_made_by": "relaxation in the learned potential PET-MAD", "start_angstrom": {"symbols": ["Ti", "Ti", "Ti", "Ti", "Ti", "In", "Ti", "Ti", "Ti", "Ti", "Ti", "Ti", "Ti", "Ti", "Ti", "Ti", "Ti", "Ti", "Ti", "Ti", "Ti", "Ti", "Ti", "Ti", "Ti", "Ti", "Ti", "Ti", "Ti", "Ti", "Ti", "Ti", "Ti", "Ti", "Ti", "Ti", "Ti", "Ti", "Ti", "Ti", "Ti", "Ti", "Ti", "Ti", "Ti", "Ti", "Ti", "Ti", "Ti", "Ti", "Ti", "Ti", "Ti", "Ti", "Ti", "Ti", "Ti", "Ti", "Ti", "Ti", "Ti", "Ti", "Ti", "Ti", "Ti", "Ti", "Ti", "Ti", "Ti", "Ti", "Ti", "Ti", "Ti", "Ti", "Ti", "Ti", "Ti", "Ti", "Ti", "Ti", "Ti", "Ti", "Ti", "Ti"], "cell": [[8.8053, 0.0, 0.0], [-1.46755, 5.287906, 0.0], [-0.073378, 0.969449, 31.313173]], "positions": [[3.508204, 5.423957, 23.637915], [3.492836, 1.711884, 25.517993], [2.022996, 4.214412, 25.834868], [0.56551, 2.961788, 27.924504], [3.491408, 5.812132, 27.911504], [2.022122, 4.294692, 30.037786], [0.514281, 1.773729, 30.403965], [3.609122, 4.510166, 0.966109], [2.09222, 1.984894, 1.320238], [0.6452, 0.491348, 3.419336], [3.560899, 3.271765, 3.384429], [2.09635, 2.017558, 5.493044], [3.550265, 4.525338, 5.8155], [0.621469, 0.829768, 7.715], [2.03481, 2.95374, 23.277438], [0.565428, 1.338367, 21.416426], [3.511676, 4.177363, 21.055284], [2.043814, 2.540382, 19.199179], [2.049685, 5.386883, 18.822379], [3.517316, 3.743457, 16.973652], [2.055951, 1.303052, 16.599533], [2.05709, 4.946513, 14.751982], [0.597327, 2.505991, 14.376228], [2.066514, 0.861674, 12.527819], [2.073513, 3.707892, 12.155011], [0.607723, 2.071254, 10.296512], [3.547106, 4.910821, 9.93589], [2.082231, 3.294454, 8.053965], [6.425656, 5.420188, 23.639377], [6.431849, 1.725823, 25.567177], [4.95837, 4.235477, 25.869975], [3.485649, 2.946773, 27.92904], [6.434004, 5.797336, 27.944992], [4.981989, 4.316707, 30.097551], [3.505086, 1.810609, 30.384687], [6.490767, 4.512824, 0.998572], [5.053131, 1.975634, 1.308504], [3.559779, 0.461541, 3.381624], [6.489826, 3.301214, 3.420524], [5.016402, 2.017519, 5.496531], [6.492472, 4.524462, 5.843013], [3.553858, 0.82682, 7.71788], [4.974382, 2.955035, 23.299672], [3.506824, 1.337408, 21.418508], [6.443817, 4.177133, 21.059319], [4.977956, 2.541993, 19.195064], [4.98405, 5.387173, 18.822226], [6.451925, 3.743246, 16.971019], [4.991802, 1.303061, 16.598583], [4.992771, 4.945935, 14.749067], [3.532471, 2.505766, 14.376481], [5.001171, 0.862007, 12.527579], [5.00828, 3.708083, 12.151964], [3.54015, 2.071677, 10.295589], [6.482144, 4.911029, 9.930317], [5.012379, 3.293986, 8.058906], [0.559495, 5.415707, 23.622698], [0.565512, 1.716584, 25.52369], [-0.903771, 4.228268, 25.864387], [6.428397, 3.004902, 27.994842], [0.559967, 5.807488, 27.914034], [-0.934384, 4.307666, 30.109402], [6.448128, 1.804716, 30.401725], [0.583902, 4.553984, 0.956299], [7.945663, 1.982759, 1.340711], [6.484165, 0.485817, 3.445985], [0.621288, 3.290625, 3.388859], [7.965909, 2.020742, 5.497541], [0.619352, 4.528858, 5.821433], [6.485197, 0.830321, 7.710735], [7.901279, 2.953737, 23.29612], [6.438638, 1.339928, 21.413161], [0.570655, 4.176475, 21.048401], [7.910982, 2.541966, 19.193804], [-0.888843, 5.387461, 18.82204], [0.58192, 3.743741, 16.975004], [7.926117, 1.303185, 16.598379], [-0.877339, 4.946766, 14.750348], [6.467981, 2.505806, 14.374683], [7.935953, 0.86169, 12.524996], [-0.862628, 3.707804, 12.152206], [6.477017, 2.071529, 10.294098], [0.613106, 4.908992, 9.935861], [-0.851195, 3.294611, 8.059295]]}, "relaxed_by_dft_angstrom": {"symbols": ["Ti", "Ti", "Ti", "Ti", "Ti", "In", "Ti", "Ti", "Ti", "Ti", "Ti", "Ti", "Ti", "Ti", "Ti", "Ti", "Ti", "Ti", "Ti", "Ti", "Ti", "Ti", "Ti", "Ti", "Ti", "Ti", "Ti", "Ti", "Ti", "Ti", "Ti", "Ti", "Ti", "Ti", "Ti", "Ti", "Ti", "Ti", "Ti", "Ti", "Ti", "Ti", "Ti", "Ti", "Ti", "Ti", "Ti", "Ti", "Ti", "Ti", "Ti", "Ti", "Ti", "Ti", "Ti", "Ti", "Ti", "Ti", "Ti", "Ti", "Ti", "Ti", "Ti", "Ti", "Ti", "Ti", "Ti", "Ti", "Ti", "Ti", "Ti", "Ti", "Ti", "Ti", "Ti", "Ti", "Ti", "Ti", "Ti", "Ti", "Ti", "Ti", "Ti", "Ti"], "cell": [[8.8053, 0.0, 0.0], [-1.46755, 5.287906, 0.0], [-0.073378, 0.969449, 31.313173]], "positions": [[3.508158, 5.400903, 23.63028], [3.497424, 1.694097, 25.502954], [2.017958, 4.185064, 25.803724], [0.564031, 2.936872, 27.924634], [3.49068, 5.769389, 27.833318], [2.020302, 4.315045, 30.038243], [0.495816, 1.784581, 30.400845], [3.601782, 4.539135, 1.015429], [2.09124, 2.017726, 1.328005], [0.634135, 0.511161, 3.444721], [3.563785, 3.297136, 3.403214], [2.087857, 2.040495, 5.505486], [3.553725, 4.538215, 5.830387], [0.618638, 0.839012, 7.721351], [2.035699, 2.934443, 23.267065], [0.56789, 1.324049, 21.408852], [3.514797, 4.161988, 21.048522], [2.046368, 2.531882, 19.193328], [2.051909, 5.37836, 18.817662], [3.519222, 3.738932, 16.970912], [2.05679, 1.299748, 16.597627], [2.058117, 4.946934, 14.751465], [0.596679, 2.507383, 14.376997], [2.065209, 0.86638, 12.530354], [2.070685, 3.712576, 12.156993], [0.604487, 2.079029, 10.301693], [3.54343, 4.919304, 9.939784], [2.07689, 3.304397, 8.063518], [6.428503, 5.395589, 23.627464], [6.437631, 1.70459, 25.542377], [4.969956, 4.202909, 25.845192], [3.499135, 2.92673, 27.931215], [6.431813, 5.769179, 27.91469], [4.974071, 4.332949, 30.109906], [3.538079, 1.818376, 30.376994], [6.494089, 4.551137, 1.029781], [5.049308, 1.993247, 1.321399], [3.550645, 0.494225, 3.43361], [6.488849, 3.317742, 3.421169], [5.018843, 2.032534, 5.50931], [6.48449, 4.53972, 5.845845], [3.548546, 0.838565, 7.720889], [4.973775, 2.932624, 23.287168], [3.507619, 1.320562, 21.408676], [6.447595, 4.162695, 21.047953], [4.980029, 2.532695, 19.191073], [4.98567, 5.378072, 18.818173], [6.453895, 3.740151, 16.969485], [4.993327, 1.29938, 16.596873], [4.99323, 4.947088, 14.749688], [3.531897, 2.507288, 14.376513], [4.999151, 0.866699, 12.529179], [5.005454, 3.713482, 12.154787], [3.538548, 2.079514, 10.30064], [6.479335, 4.919207, 9.93736], [5.010284, 3.30537, 8.065983], [0.56449, 5.398623, 23.614444], [0.563032, 1.684966, 25.514466], [-0.90659, 4.184801, 25.850316], [6.426761, 2.967095, 28.003844], [0.5651, 5.778082, 27.849986], [-0.925818, 4.3234, 30.115101], [6.443208, 1.814886, 30.422052], [0.59255, 4.601951, 0.996685], [7.947733, 2.008778, 1.334876], [6.487654, 0.514935, 3.454416], [0.62116, 3.300569, 3.396972], [7.960495, 2.03758, 5.507322], [0.614302, 4.541842, 5.82297], [6.482337, 0.841551, 7.721621], [7.907323, 2.931856, 23.290587], [6.442602, 1.325113, 21.406764], [0.571185, 4.162516, 21.041381], [7.91332, 2.532694, 19.187162], [-0.88597, 5.380032, 18.817864], [0.583811, 3.739448, 16.972779], [7.926994, 1.300444, 16.595062], [-0.876796, 4.94644, 14.750746], [6.466187, 2.507084, 14.374906], [7.935714, 0.866437, 12.528755], [-0.864397, 3.713356, 12.155951], [6.474576, 2.079004, 10.302527], [0.609709, 4.919002, 9.941774], [-0.853655, 3.304821, 8.06588]]}}, {"cell": "(10-11) twin boundary with one In", "site": "in place of one Ti, 0.0 Å from site 8, with like sites only 2.88 Å apart, 12 neighbours at 2.87–2.98 Å and the next at 4.13", "energy_from_the_grain_eV": 0.006, "k_mesh": [4, 6, 1], "energy_eV": -213474.1179898225, "stress_GPa": [[1.6766, 0.0139, -0.105], [0.0139, -0.7738, 0.1756], [-0.105, 0.1756, -0.7627]], "total_site_moment_bohr_magnetons": 0.0, "start_made_by": "relaxation in the learned potential PET-MAD", "start_angstrom": {"symbols": ["Ti", "Ti", "Ti", "Ti", "Ti", "Ti", "Ti", "Ti", "Ti", "Ti", "Ti", "Ti", "Ti", "Ti", "Ti", "Ti", "Ti", "Ti", "Ti", "Ti", "Ti", "Ti", "Ti", "Ti", "Ti", "Ti", "Ti", "Ti", "Ti", "Ti", "Ti", "Ti", "Ti", "Ti", "Ti", "Ti", "Ti", "Ti", "Ti", "Ti", "Ti", "Ti", "Ti", "Ti", "Ti", "Ti", "Ti", "Ti", "Ti", "Ti", "Ti", "Ti", "Ti", "Ti", "Ti", "Ti", "Ti", "Ti", "Ti", "Ti", "Ti", "Ti", "Ti", "Ti", "Ti", "Ti", "Ti", "Ti", "Ti", "Ti", "In", "Ti", "Ti", "Ti", "Ti", "Ti", "Ti", "Ti", "Ti", "Ti", "Ti", "Ti", "Ti", "Ti"], "cell": [[8.8053, 0.0, 0.0], [-1.46755, 5.287906, 0.0], [-0.073378, 0.969449, 31.313173]], "positions": [[3.48508, 5.355924, 23.65674], [3.504897, 1.739161, 25.531086], [2.048729, 4.252509, 25.916237], [0.557343, 2.986938, 27.965071], [3.512502, 5.786386, 27.956461], [2.023614, 4.290007, 30.072699], [0.556222, 1.759736, 30.364121], [3.566967, 4.551336, 0.990065], [2.093491, 2.020491, 1.278856], [0.627349, 0.525933, 3.416419], [3.557876, 3.319179, 3.38868], [2.090755, 2.04994, 5.4962], [3.553559, 4.559137, 5.810676], [0.617755, 0.846169, 7.713367], [2.051479, 2.906225, 23.339448], [0.568565, 1.318401, 21.388719], [3.503046, 4.123603, 21.090561], [2.041123, 2.517593, 19.208489], [2.053179, 5.358714, 18.844252], [3.514302, 3.72526, 16.972375], [2.052482, 1.287059, 16.604481], [2.055006, 4.939679, 14.748937], [0.597853, 2.496887, 14.376796], [2.064811, 0.862052, 12.522583], [2.072101, 3.707207, 12.153922], [0.605105, 2.080598, 10.29096], [3.545358, 4.918582, 9.932815], [2.080558, 3.314011, 8.049635], [6.4293, 5.388162, 23.650114], [6.387826, 1.737348, 25.512745], [4.948288, 4.252603, 25.883171], [3.497159, 2.972875, 27.988068], [6.437948, 5.810936, 27.896522], [4.970015, 4.296146, 30.07483], [3.491795, 1.762314, 30.379808], [6.500189, 4.552489, 0.996179], [5.033842, 2.021518, 1.278008], [3.563166, 0.524482, 3.413279], [6.49344, 3.31927, 3.390315], [5.024808, 2.050385, 5.496771], [6.489256, 4.558644, 5.813228], [3.552631, 0.845804, 7.712929], [4.957246, 2.902451, 23.333608], [3.503416, 1.295214, 21.43685], [6.466053, 4.187054, 21.047106], [4.979919, 2.518461, 19.209777], [4.970303, 5.355216, 18.838683], [6.444391, 3.726308, 16.965666], [4.989836, 1.285987, 16.607242], [4.986617, 4.937585, 14.744784], [3.529827, 2.496081, 14.380078], [4.997868, 0.862527, 12.520811], [5.004906, 3.707202, 12.151065], [3.539414, 2.081332, 10.28805], [6.481215, 4.918558, 9.933852], [5.015197, 3.313721, 8.050381], [0.596171, 5.400002, 23.67139], [0.604353, 1.700762, 25.504045], [-0.90598, 4.246768, 25.885771], [6.42686, 3.000637, 27.960287], [0.545651, 5.784606, 27.933004], [-0.912495, 4.294825, 30.074711], [6.432371, 1.765061, 30.361504], [0.627924, 4.551108, 0.993411], [7.966488, 2.021248, 1.275094], [6.497585, 0.525353, 3.416438], [0.621402, 3.319624, 3.38972], [7.960777, 2.049982, 5.497916], [0.618515, 4.559229, 5.811677], [6.487141, 0.846234, 7.713297], [7.904783, 2.936751, 23.289912], [6.441436, 1.275021, 21.409215], [0.543882, 4.166858, 21.02538], [7.90912, 2.497607, 19.15817], [-0.889803, 5.351189, 18.83027], [0.585415, 3.731961, 16.973805], [7.92046, 1.285609, 16.583095], [-0.877518, 4.93627, 14.749162], [6.461065, 2.496236, 14.374225], [7.933999, 0.861855, 12.524938], [-0.864269, 3.70723, 12.15263], [6.475791, 2.080799, 10.29005], [0.611276, 4.917849, 9.933461], [-0.85489, 3.313788, 8.050814]]}, "relaxed_by_dft_angstrom": {"symbols": ["Ti", "Ti", "Ti", "Ti", "Ti", "Ti", "Ti", "Ti", "Ti", "Ti", "Ti", "Ti", "Ti", "Ti", "Ti", "Ti", "Ti", "Ti", "Ti", "Ti", "Ti", "Ti", "Ti", "Ti", "Ti", "Ti", "Ti", "Ti", "Ti", "Ti", "Ti", "Ti", "Ti", "Ti", "Ti", "Ti", "Ti", "Ti", "Ti", "Ti", "Ti", "Ti", "Ti", "Ti", "Ti", "Ti", "Ti", "Ti", "Ti", "Ti", "Ti", "Ti", "Ti", "Ti", "Ti", "Ti", "Ti", "Ti", "Ti", "Ti", "Ti", "Ti", "Ti", "Ti", "Ti", "Ti", "Ti", "Ti", "Ti", "Ti", "In", "Ti", "Ti", "Ti", "Ti", "Ti", "Ti", "Ti", "Ti", "Ti", "Ti", "Ti", "Ti", "Ti"], "cell": [[8.8053, 0.0, 0.0], [-1.46755, 5.287906, 0.0], [-0.073378, 0.969449, 31.313173]], "positions": [[3.479472, 5.357291, 23.666745], [3.511994, 1.699105, 25.569024], [2.0508, 4.231278, 25.91601], [0.562025, 2.984102, 27.978891], [3.500556, 5.766299, 27.975517], [2.021559, 4.289065, 30.088724], [0.556914, 1.755397, 30.366958], [3.566121, 4.551145, 0.999729], [2.089124, 2.023741, 1.284318], [0.621709, 0.532249, 3.421144], [3.557333, 3.32404, 3.393115], [2.087581, 2.057785, 5.496076], [3.549873, 4.565149, 5.813924], [0.613869, 0.855251, 7.710121], [2.04875, 2.895447, 23.327614], [0.580471, 1.318291, 21.358906], [3.508645, 4.12665, 21.076392], [2.042718, 2.515611, 19.17938], [2.06039, 5.36961, 18.82701], [3.517773, 3.720275, 16.964355], [2.055554, 1.284841, 16.592757], [2.057769, 4.944404, 14.73764], [0.599627, 2.498168, 14.365901], [2.064925, 0.868273, 12.514872], [2.069858, 3.714057, 12.146468], [0.602645, 2.0885, 10.287169], [3.542252, 4.927502, 9.927214], [2.076491, 3.321806, 8.048838], [6.407154, 5.384994, 23.65319], [6.403129, 1.710967, 25.551024], [4.944332, 4.243418, 25.902403], [3.500088, 2.97013, 27.99483], [6.432415, 5.782743, 27.94366], [4.967087, 4.291029, 30.091601], [3.491497, 1.761175, 30.386477], [6.499424, 4.554207, 1.001414], [5.030848, 2.021785, 1.285247], [3.556761, 0.530804, 3.417318], [6.493494, 3.324161, 3.392672], [5.021684, 2.057744, 5.495055], [6.485271, 4.564808, 5.814368], [3.548911, 0.854758, 7.709844], [4.957255, 2.897404, 23.327989], [3.509752, 1.285734, 21.421571], [6.457231, 4.193572, 21.041781], [4.989293, 2.51695, 19.189025], [4.97609, 5.359746, 18.82152], [6.447801, 3.730074, 16.951717], [4.996082, 1.28009, 16.599952], [4.991604, 4.94341, 14.736314], [3.531347, 2.501745, 14.36926], [4.997841, 0.869034, 12.513011], [5.003952, 3.71509, 12.144267], [3.537611, 2.089526, 10.285081], [6.477636, 4.927221, 9.928933], [5.011581, 3.321969, 8.048818], [0.617563, 5.398145, 23.676891], [0.594931, 1.665591, 25.537923], [-0.905849, 4.23625, 25.913398], [6.427439, 2.987618, 27.978127], [0.555005, 5.769401, 27.959298], [-0.908689, 4.285126, 30.084185], [6.4247, 1.759812, 30.371344], [0.626041, 4.554535, 1.002131], [7.963756, 2.024401, 1.281916], [6.492865, 0.530906, 3.419669], [0.621433, 3.324234, 3.393406], [7.957203, 2.058016, 5.49689], [0.615068, 4.565086, 5.814258], [6.484388, 0.855275, 7.709713], [7.910248, 2.940173, 23.294291], [6.41981, 1.276089, 21.390545], [0.564009, 4.165311, 21.029224], [7.916313, 2.50138, 19.143412], [-0.880575, 5.359689, 18.798502], [0.593905, 3.728905, 16.953244], [7.925316, 1.289092, 16.575173], [-0.875911, 4.937403, 14.739538], [6.460458, 2.499845, 14.365343], [7.934036, 0.869255, 12.516971], [-0.86629, 3.714746, 12.144611], [6.472947, 2.088563, 10.28666], [0.608733, 4.927099, 9.928282], [-0.85834, 3.322284, 8.049863]]}}, {"cell": "(10-11) twin boundary with one In", "site": "in place of one Ti, 0.0 Å from site 8, with like sites only 2.86 Å apart, 12 neighbours at 2.88–2.95 Å and the next at 4.13", "energy_from_the_grain_eV": 0.014, "k_mesh": [4, 6, 1], "energy_eV": -213474.10960381085, "stress_GPa": [[1.6803, 0.0132, -0.1076], [0.0132, -0.7832, 0.1805], [-0.1076, 0.1805, -0.7364]], "total_site_moment_bohr_magnetons": 0.0, "start_made_by": "relaxation in the learned potential PET-MAD", "start_angstrom": {"symbols": ["Ti", "Ti", "Ti", "Ti", "Ti", "Ti", "Ti", "Ti", "Ti", "Ti", "Ti", "Ti", "Ti", "Ti", "Ti", "Ti", "Ti", "Ti", "Ti", "Ti", "Ti", "Ti", "Ti", "Ti", "Ti", "Ti", "Ti", "Ti", "Ti", "Ti", "Ti", "Ti", "Ti", "Ti", "Ti", "Ti", "Ti", "Ti", "Ti", "Ti", "Ti", "Ti", "Ti", "Ti", "Ti", "Ti", "Ti", "Ti", "Ti", "Ti", "Ti", "Ti", "Ti", "Ti", "Ti", "Ti", "Ti", "Ti", "Ti", "Ti", "Ti", "Ti", "Ti", "Ti", "Ti", "Ti", "Ti", "Ti", "Ti", "Ti", "Ti", "In", "Ti", "Ti", "Ti", "Ti", "Ti", "Ti", "Ti", "Ti", "Ti", "Ti", "Ti", "Ti"], "cell": [[8.8053, 0.0, 0.0], [-1.46755, 5.287906, 0.0], [-0.073378, 0.969449, 31.313173]], "positions": [[3.526008, 5.411565, 23.679723], [3.50012, 1.725081, 25.535084], [2.022653, 4.23795, 25.848369], [0.55772, 2.968301, 27.966407], [3.495865, 5.759267, 27.944804], [2.028728, 4.266455, 30.08339], [0.558996, 1.737923, 30.362099], [3.56463, 4.533691, 1.00108], [2.096134, 2.001095, 1.280346], [0.629158, 0.509418, 3.420833], [3.557548, 3.302325, 3.392395], [2.091178, 2.037915, 5.500829], [3.554069, 4.546311, 5.815008], [0.617753, 0.837511, 7.714951], [2.035786, 2.98358, 23.285935], [0.587659, 1.376719, 21.389613], [3.476676, 4.176202, 21.033323], [2.036703, 2.526534, 19.194782], [2.03102, 5.362116, 18.779911], [3.531719, 3.732351, 16.966529], [2.049147, 1.300581, 16.580916], [2.054287, 4.93744, 14.748666], [0.589895, 2.496132, 14.36645], [2.063772, 0.856824, 12.525839], [2.071278, 3.70524, 12.15102], [0.603939, 2.074154, 10.294107], [3.547635, 4.912034, 9.936002], [2.081321, 3.303985, 8.055834], [6.41542, 5.389127, 23.657583], [6.437022, 1.740362, 25.576953], [4.966625, 4.246753, 25.860284], [3.492487, 2.967646, 27.970747], [6.436703, 5.766235, 27.958198], [4.960014, 4.270688, 30.084191], [3.496026, 1.736117, 30.363214], [6.501714, 4.53305, 0.998315], [5.03032, 2.001348, 1.281066], [3.56287, 0.509093, 3.419912], [6.492746, 3.303705, 3.392026], [5.025592, 2.037999, 5.499387], [6.489354, 4.546063, 5.816332], [3.553726, 0.836367, 7.716277], [4.968948, 2.956882, 23.339266], [3.487202, 1.372844, 21.380928], [6.446629, 4.188248, 21.052722], [4.934882, 2.561854, 19.216493], [4.979127, 5.353144, 18.813031], [6.446921, 3.70795, 17.001941], [4.989851, 1.287333, 16.604745], [4.992353, 4.93506, 14.753802], [3.530657, 2.497711, 14.369316], [5.001488, 0.857157, 12.527922], [5.009559, 3.702695, 12.156255], [3.540916, 2.073512, 10.294516], [6.480997, 4.911792, 9.933823], [5.014798, 3.304171, 8.052844], [0.570656, 5.45704, 23.614205], [0.560321, 1.726768, 25.531234], [-0.896971, 4.242288, 25.851278], [6.430332, 2.974882, 27.985192], [0.564112, 5.76179, 27.950008], [-0.9068, 4.269048, 30.087623], [6.426689, 1.738584, 30.372935], [0.629887, 4.534083, 0.998684], [7.968528, 2.001117, 1.283927], [6.497136, 0.50947, 3.419612], [0.623689, 3.303492, 3.391671], [7.960884, 2.038029, 5.4986], [0.619008, 4.546123, 5.816144], [6.487444, 0.836823, 7.714409], [7.908283, 3.005128, 23.309717], [6.442608, 1.345274, 21.425441], [0.5845, 4.222685, 21.043867], [7.953736, 2.530456, 19.205254], [-0.879159, 5.358266, 18.812013], [0.564222, 3.727511, 16.94963], [7.923976, 1.276368, 16.612978], [-0.884255, 4.936278, 14.747091], [6.467314, 2.495593, 14.388179], [7.929728, 0.858565, 12.522554], [-0.86811, 3.703183, 12.152959], [6.474894, 2.074504, 10.289709], [0.610254, 4.91243, 9.934041], [-0.854764, 3.304476, 8.052678]]}, "relaxed_by_dft_angstrom": {"symbols": ["Ti", "Ti", "Ti", "Ti", "Ti", "Ti", "Ti", "Ti", "Ti", "Ti", "Ti", "Ti", "Ti", "Ti", "Ti", "Ti", "Ti", "Ti", "Ti", "Ti", "Ti", "Ti", "Ti", "Ti", "Ti", "Ti", "Ti", "Ti", "Ti", "Ti", "Ti", "Ti", "Ti", "Ti", "Ti", "Ti", "Ti", "Ti", "Ti", "Ti", "Ti", "Ti", "Ti", "Ti", "Ti", "Ti", "Ti", "Ti", "Ti", "Ti", "Ti", "Ti", "Ti", "Ti", "Ti", "Ti", "Ti", "Ti", "Ti", "Ti", "Ti", "Ti", "Ti", "Ti", "Ti", "Ti", "Ti", "Ti", "Ti", "Ti", "Ti", "In", "Ti", "Ti", "Ti", "Ti", "Ti", "Ti", "Ti", "Ti", "Ti", "Ti", "Ti", "Ti"], "cell": [[8.8053, 0.0, 0.0], [-1.46755, 5.287906, 0.0], [-0.073378, 0.969449, 31.313173]], "positions": [[3.513459, 5.409937, 23.669692], [3.501802, 1.720676, 25.560226], [2.029063, 4.222481, 25.853339], [0.559846, 2.969643, 27.971202], [3.488024, 5.75732, 27.96961], [2.024261, 4.268451, 30.094727], [0.556582, 1.735058, 30.368196], [3.562757, 4.53608, 1.004357], [2.09116, 2.004971, 1.284652], [0.622242, 0.51666, 3.423153], [3.557509, 3.3078, 3.393209], [2.087668, 2.045648, 5.498678], [3.550122, 4.552756, 5.815044], [0.613954, 0.844484, 7.711767], [2.038788, 2.977087, 23.296297], [0.584716, 1.37689, 21.394656], [3.463263, 4.170683, 21.022218], [2.034165, 2.529823, 19.174761], [2.033932, 5.36014, 18.775156], [3.524479, 3.729201, 16.960366], [2.053983, 1.291526, 16.572703], [2.056611, 4.928714, 14.743369], [0.589797, 2.49166, 14.362582], [2.063233, 0.860163, 12.518004], [2.068725, 3.70847, 12.146429], [0.602468, 2.078795, 10.290111], [3.544516, 4.918079, 9.930293], [2.077229, 3.311229, 8.052194], [6.433174, 5.382422, 23.653835], [6.439056, 1.725814, 25.597112], [4.963167, 4.22662, 25.892271], [3.490901, 2.967341, 27.97673], [6.435983, 5.75742, 27.969534], [4.960948, 4.268741, 30.088383], [3.490283, 1.73655, 30.372816], [6.500025, 4.535993, 1.002849], [5.027356, 2.004542, 1.28279], [3.55752, 0.516111, 3.421528], [6.492552, 3.308293, 3.39276], [5.022346, 2.045916, 5.497607], [6.485496, 4.552873, 5.81524], [3.549762, 0.844054, 7.712341], [4.965196, 2.948144, 23.374099], [3.498582, 1.370094, 21.394009], [6.48255, 4.189109, 21.042141], [4.947054, 2.575628, 19.207879], [4.986347, 5.359225, 18.782249], [6.451238, 3.710098, 16.978041], [4.983775, 1.279186, 16.59769], [4.990186, 4.937388, 14.747952], [3.5339, 2.49321, 14.366836], [5.001535, 0.858368, 12.519292], [5.00485, 3.704852, 12.151461], [3.537641, 2.078673, 10.290077], [6.476812, 4.919323, 9.92996], [5.011834, 3.311214, 8.050843], [0.568529, 5.442539, 23.631267], [0.561248, 1.729529, 25.548948], [-0.90137, 4.238551, 25.861512], [6.435968, 2.96839, 27.988479], [0.562542, 5.760198, 27.957125], [-0.906638, 4.267749, 30.092823], [6.425515, 1.735167, 30.37795], [0.627783, 4.537919, 1.004484], [7.965212, 2.004063, 1.285272], [6.491864, 0.516064, 3.420623], [0.62251, 3.30899, 3.3934], [7.957201, 2.046306, 5.497963], [0.615395, 4.552487, 5.816769], [6.484268, 0.843902, 7.711108], [7.929232, 2.985707, 23.33688], [6.438906, 1.337714, 21.426359], [0.593968, 4.221652, 21.031133], [7.952992, 2.526668, 19.18951], [-0.865108, 5.351314, 18.790893], [0.577965, 3.726146, 16.941166], [7.934284, 1.268539, 16.593781], [-0.879067, 4.931958, 14.740418], [6.464874, 2.495663, 14.372127], [7.929001, 0.858624, 12.518323], [-0.867471, 3.706157, 12.146432], [6.471986, 2.080875, 10.286901], [0.60756, 4.917939, 9.929428], [-0.85909, 3.311424, 8.051577]]}}, {"cell": "clean Σ7(0001) twist boundary", "k_mesh": [5, 5, 1], "energy_eV": -210364.32520815844, "stress_GPa": [[0.4088, 0.0046, 0.0438], [0.0046, 0.4026, -0.0083], [0.0438, -0.0083, -0.0734]], "total_site_moment_bohr_magnetons": 0.0, "start_made_by": "relaxation in the learned potential PET-MAD", "start_angstrom": {"symbols": ["Ti", "Ti", "Ti", "Ti", "Ti", "Ti", "Ti", "Ti", "Ti", "Ti", "Ti", "Ti", "Ti", "Ti", "Ti", "Ti", "Ti", "Ti", "Ti", "Ti", "Ti", "Ti", "Ti", "Ti", "Ti", "Ti", "Ti", "Ti", "Ti", "Ti", "Ti", "Ti", "Ti", "Ti", "Ti", "Ti", "Ti", "Ti", "Ti", "Ti", "Ti", "Ti", "Ti", "Ti", "Ti", "Ti", "Ti", "Ti", "Ti", "Ti", "Ti", "Ti", "Ti", "Ti", "Ti", "Ti", "Ti", "Ti", "Ti", "Ti", "Ti", "Ti", "Ti", "Ti", "Ti", "Ti", "Ti", "Ti", "Ti", "Ti", "Ti", "Ti", "Ti", "Ti", "Ti", "Ti", "Ti", "Ti", "Ti", "Ti", "Ti", "Ti", "Ti", "Ti"], "cell": [[7.33775, 2.541871, 0.0], [1.46755, 7.625613, 0.0], [-0.807153, 4.109358, 27.962689]], "positions": [[0.026623, 4.550749, 22.176398], [5.825414, 6.242931, 24.492771], [1.443164, 7.153359, 22.154396], [-0.039264, 6.23098, 24.472934], [2.839313, 9.519885, 22.172895], [1.373653, 8.772107, 24.494245], [2.772875, 4.527202, 22.146873], [2.87773, 11.276286, 24.491378], [4.385766, 6.988224, 22.151148], [2.867953, 6.221687, 24.470263], [5.801226, 9.612466, 22.259482], [4.328165, 8.735731, 24.47146], [7.204472, 12.22364, 22.175711], [5.783534, 11.327519, 24.471704], [-0.05712, 4.52746, 26.816563], [8.087363, 9.731562, 1.180415], [1.414667, 7.071048, 26.822029], [0.752149, 2.10999, 1.174958], [2.874695, 9.606024, 26.821847], [2.220345, 4.650887, 1.187647], [4.339095, 12.153985, 26.8162], [3.68633, 7.198532, 1.180938], [4.343913, 7.060491, 26.81604], [3.691148, 2.105037, 1.180778], [5.809898, 9.608135, 26.809331], [5.155548, 4.652999, 1.175131], [7.278094, 12.149033, 26.82202], [6.615577, 7.187975, 1.174949], [2.20483, 8.016091, 3.504207], [8.003621, 9.708273, 5.82058], [2.246709, 2.931503, 3.525274], [0.825771, 2.035382, 5.821267], [3.702078, 5.523291, 3.525518], [2.229017, 4.646557, 5.737496], [5.16229, 8.037336, 3.526715], [3.644477, 7.270799, 5.84583], [5.152513, 2.982736, 3.5056], [5.257368, 9.73182, 5.850105], [6.65659, 5.486916, 3.502733], [5.19093, 4.739137, 5.824083], [8.069507, 8.028043, 3.524044], [6.587079, 7.105664, 5.842582], [1.187914, 5.883676, 19.805427], [6.852117, 8.249996, 17.506863], [4.00826, 4.930708, 19.802612], [2.271343, 4.645324, 17.484077], [0.864103, 8.848567, 19.831449], [6.462654, 11.196822, 17.506618], [3.422934, 7.851151, 19.801925], [1.804136, 7.528878, 17.486944], [6.150036, 6.64869, 19.827175], [4.536603, 6.490963, 17.485551], [3.073543, 10.793614, 19.823926], [-0.062819, 2.831692, 17.508059], [5.809677, 9.610839, 19.71884], [4.107738, 9.386911, 17.505388], [1.18703, 5.976793, 15.156475], [6.843214, 8.282229, 12.840503], [3.912207, 4.888755, 15.156302], [2.230226, 4.648986, 12.827987], [8.110665, 11.428146, 15.162122], [6.428339, 11.178031, 12.840684], [3.492051, 7.798444, 15.161759], [1.814521, 7.558761, 12.834696], [6.215722, 6.700261, 15.162282], [4.538192, 6.460579, 12.835219], [1.601905, 3.080992, 15.156294], [-0.080422, 2.830876, 12.834856], [5.800017, 9.610037, 15.168991], [4.118037, 9.370268, 12.840676], [1.178126, 6.009026, 10.490115], [6.842329, 8.375347, 8.191551], [3.922505, 4.872112, 10.49159], [2.220566, 4.648183, 8.278138], [8.093062, 11.42733, 10.488919], [4.9567, 3.465408, 8.173052], [3.493641, 7.768059, 10.511427], [1.880207, 7.610332, 8.169803], [6.226108, 6.730145, 10.510034], [4.607309, 6.407872, 8.195053], [1.567589, 3.0622, 10.49036], [7.16614, 5.410455, 8.165529], [5.7589, 9.613698, 10.512901], [4.021983, 9.328314, 8.194366]]}, "relaxed_by_dft_angstrom": {"symbols": ["Ti", "Ti", "Ti", "Ti", "Ti", "Ti", "Ti", "Ti", "Ti", "Ti", "Ti", "Ti", "Ti", "Ti", "Ti", "Ti", "Ti", "Ti", "Ti", "Ti", "Ti", "Ti", "Ti", "Ti", "Ti", "Ti", "Ti", "Ti", "Ti", "Ti", "Ti", "Ti", "Ti", "Ti", "Ti", "Ti", "Ti", "Ti", "Ti", "Ti", "Ti", "Ti", "Ti", "Ti", "Ti", "Ti", "Ti", "Ti", "Ti", "Ti", "Ti", "Ti", "Ti", "Ti", "Ti", "Ti", "Ti", "Ti", "Ti", "Ti", "Ti", "Ti", "Ti", "Ti", "Ti", "Ti", "Ti", "Ti", "Ti", "Ti", "Ti", "Ti", "Ti", "Ti", "Ti", "Ti", "Ti", "Ti", "Ti", "Ti", "Ti", "Ti", "Ti", "Ti"], "cell": [[7.33775, 2.541871, 0.0], [1.46755, 7.625613, 0.0], [-0.807153, 4.109358, 27.962689]], "positions": [[0.007538, 4.531087, 22.194856], [5.830472, 6.239214, 24.503041], [1.451933, 7.139139, 22.212168], [-0.025719, 6.205534, 24.46635], [2.840224, 9.545436, 22.193443], [1.378052, 8.770845, 24.504069], [2.784829, 4.533236, 22.210653], [2.882158, 11.272352, 24.502992], [4.376082, 6.989799, 22.211891], [2.869798, 6.218972, 24.490351], [5.806058, 9.609981, 22.290383], [4.308313, 8.737464, 24.465899], [7.233891, 12.211301, 22.194242], [5.804477, 11.345759, 24.466899], [-0.050602, 4.526741, 26.825124], [8.080845, 9.732282, 1.171854], [1.408092, 7.073894, 26.839852], [0.749481, 2.105907, 1.159146], [2.868053, 9.599207, 26.83786], [2.221505, 4.652288, 1.194995], [4.342495, 12.149384, 26.834923], [3.684075, 7.195319, 1.170644], [4.346168, 7.063703, 26.826334], [3.687748, 2.109639, 1.162055], [5.808738, 9.606734, 26.801983], [5.16219, 4.659815, 1.159118], [7.280762, 12.153115, 26.837832], [6.622151, 7.185128, 1.157126], [2.199771, 8.019809, 3.493937], [8.022705, 9.727936, 5.802122], [2.225766, 2.913264, 3.530079], [0.796352, 2.047722, 5.802736], [3.72193, 5.521559, 3.531079], [2.224185, 4.649041, 5.706595], [5.160445, 8.040051, 3.506627], [3.654161, 7.269223, 5.785087], [5.148085, 2.986671, 3.493986], [5.245414, 9.725786, 5.786325], [6.652191, 5.488178, 3.492909], [5.190019, 4.713587, 5.803535], [8.055962, 8.053489, 3.530628], [6.578311, 7.119883, 5.78481], [1.196551, 5.907739, 19.784879], [6.871194, 8.244237, 17.512423], [3.976363, 4.930169, 19.78408], [2.26679, 4.645786, 17.474254], [0.855242, 8.858607, 19.767669], [6.449977, 11.221532, 17.511423], [3.433357, 7.825809, 19.783466], [1.798564, 7.526868, 17.47533], [6.159613, 6.646559, 19.766432], [4.530526, 6.489388, 17.475281], [3.060123, 10.783664, 19.766154], [-0.06554, 2.829856, 17.487971], [5.804268, 9.610326, 19.68794], [4.085717, 9.368309, 17.511972], [1.190667, 5.967999, 15.140462], [6.839576, 8.291023, 12.856516], [3.911244, 4.893536, 15.140491], [2.229669, 4.650717, 12.820639], [8.1058, 11.425136, 15.143399], [6.421177, 11.177827, 12.858508], [3.485732, 7.800195, 15.153199], [1.815423, 7.554941, 12.844989], [6.21482, 6.704081, 15.151989], [4.544511, 6.458828, 12.843779], [1.609066, 3.081195, 15.13847], [-0.075557, 2.833887, 12.853579], [5.800575, 9.608305, 15.176339], [4.118999, 9.365486, 12.856487], [1.159049, 6.014785, 10.484555], [6.833692, 8.351283, 8.212099], [3.944527, 4.890713, 10.485006], [2.225975, 4.648697, 8.309038], [8.095783, 11.429166, 10.509007], [4.970121, 3.475358, 8.230824], [3.499718, 7.769634, 10.521697], [1.87063, 7.612464, 8.230546], [6.23168, 6.732154, 10.521648], [4.596886, 6.433213, 8.213512], [1.580266, 3.03749, 10.485555], [7.175001, 5.400415, 8.229309], [5.763454, 9.613237, 10.522724], [4.05388, 9.328853, 8.212898]]}}, {"cell": "Σ7(0001) twist boundary with one In", "site": "in place of one Ti, 0.1 Å from site 3, with like sites only 2.95 Å apart, 12 neighbours at 2.83–3.05 Å and the next at 4.01", "energy_from_the_grain_eV": -0.322, "k_mesh": [5, 5, 1], "energy_eV": -213472.62169310838, "stress_GPa": [[0.1701, 0.0713, -0.2942], [0.0713, 0.2769, 0.0823], [-0.2942, 0.0823, -0.5758]], "total_site_moment_bohr_magnetons": 0.0, "start_made_by": "relaxation in the learned potential PET-MAD", "start_angstrom": {"symbols": ["Ti", "Ti", "Ti", "Ti", "Ti", "Ti", "Ti", "Ti", "Ti", "Ti", "Ti", "Ti", "Ti", "Ti", "Ti", "Ti", "Ti", "Ti", "Ti", "Ti", "Ti", "Ti", "Ti", "Ti", "Ti", "Ti", "Ti", "Ti", "Ti", "Ti", "Ti", "Ti", "Ti", "Ti", "Ti", "Ti", "Ti", "Ti", "Ti", "Ti", "Ti", "Ti", "Ti", "Ti", "Ti", "Ti", "Ti", "Ti", "In", "Ti", "Ti", "Ti", "Ti", "Ti", "Ti", "Ti", "Ti", "Ti", "Ti", "Ti", "Ti", "Ti", "Ti", "Ti", "Ti", "Ti", "Ti", "Ti", "Ti", "Ti", "Ti", "Ti", "Ti", "Ti", "Ti", "Ti", "Ti", "Ti", "Ti", "Ti", "Ti", "Ti", "Ti", "Ti"], "cell": [[7.33775, 2.541871, 0.0], [1.46755, 7.625613, 0.0], [-0.807153, 4.109358, 27.962689]], "positions": [[0.076964, 4.507218, 22.14446], [5.931984, 6.201894, 24.525743], [1.539152, 7.098627, 22.215974], [0.068835, 6.166679, 24.477766], [2.947453, 9.551224, 22.297532], [1.456714, 8.722736, 24.499408], [2.869111, 4.44979, 22.286184], [2.954321, 11.254689, 24.539904], [4.495238, 6.980353, 22.317039], [2.947716, 6.206591, 24.49711], [5.967095, 9.605293, 22.321194], [4.405895, 8.731136, 24.485342], [7.327373, 12.217226, 22.179738], [5.904657, 11.336404, 24.485843], [0.022776, 4.508972, 26.847667], [8.139659, 9.715476, 1.18589], [1.483148, 7.047235, 26.85598], [0.811876, 2.091411, 1.175761], [2.940558, 9.572457, 26.864093], [2.286673, 4.634644, 1.209295], [4.423086, 12.127661, 26.857752], [3.746897, 7.176656, 1.18872], [4.421547, 7.040858, 26.851532], [3.74885, 2.093079, 1.177956], [5.885513, 9.587955, 26.819849], [5.225344, 4.639757, 1.174588], [7.36253, 12.129374, 26.854982], [6.683286, 7.167484, 1.169099], [2.246993, 8.002887, 3.504182], [8.055441, 9.700346, 5.793676], [2.273058, 2.896446, 3.541448], [0.8252, 2.039886, 5.812705], [3.777539, 5.508389, 3.548223], [2.272272, 4.631489, 5.713959], [5.207182, 8.028431, 3.518215], [3.688518, 7.263758, 5.792732], [5.191691, 2.969029, 3.512899], [5.278307, 9.708429, 5.816414], [6.697072, 5.468637, 3.499517], [5.236388, 4.693688, 5.823652], [8.11108, 8.03307, 3.534488], [6.626199, 7.112393, 5.769181], [1.091505, 5.889575, 19.729132], [6.809939, 8.299295, 17.474851], [3.846825, 4.906812, 19.799168], [2.170051, 4.625886, 17.467554], [0.698716, 8.927273, 19.692616], [6.352426, 11.248325, 17.525026], [3.375287, 7.811296, 19.835809], [1.718101, 7.572582, 17.439893], [6.138992, 6.696179, 19.730285], [4.435436, 6.505402, 17.473398], [2.952424, 10.794965, 19.788755], [-0.171555, 2.887162, 17.460295], [5.764323, 9.611369, 19.69998], [4.016377, 9.38014, 17.480436], [1.127658, 5.994476, 15.120624], [6.782022, 8.315031, 12.845807], [3.840951, 4.92339, 15.136738], [2.170337, 4.669834, 12.815146], [8.0264, 11.44822, 15.128922], [6.361026, 11.203834, 12.857055], [3.414082, 7.826663, 15.187183], [1.754596, 7.57871, 12.835101], [6.128665, 6.740681, 15.134431], [4.481385, 6.483815, 12.840777], [1.53233, 3.0966, 15.128203], [-0.13862, 2.859451, 12.845852], [5.724757, 9.647107, 15.163109], [4.056159, 9.386126, 12.849122], [1.109297, 6.040282, 10.477809], [6.791359, 8.36147, 8.201016], [3.893666, 4.912003, 10.486924], [2.183756, 4.670564, 8.309393], [8.054205, 11.449088, 10.506901], [4.929146, 3.494551, 8.26016], [3.452344, 7.788646, 10.52225], [1.844512, 7.638188, 8.223196], [6.187304, 6.750454, 10.515201], [4.56701, 6.438491, 8.226026], [1.535768, 3.061163, 10.486478], [7.1488, 5.410852, 8.218466], [5.717717, 9.628751, 10.527229], [4.026223, 9.350161, 8.220936]]}, "relaxed_by_dft_angstrom": {"symbols": ["Ti", "Ti", "Ti", "Ti", "Ti", "Ti", "Ti", "Ti", "Ti", "Ti", "Ti", "Ti", "Ti", "Ti", "Ti", "Ti", "Ti", "Ti", "Ti", "Ti", "Ti", "Ti", "Ti", "Ti", "Ti", "Ti", "Ti", "Ti", "Ti", "Ti", "Ti", "Ti", "Ti", "Ti", "Ti", "Ti", "Ti", "Ti", "Ti", "Ti", "Ti", "Ti", "Ti", "Ti", "Ti", "Ti", "Ti", "Ti", "In", "Ti", "Ti", "Ti", "Ti", "Ti", "Ti", "Ti", "Ti", "Ti", "Ti", "Ti", "Ti", "Ti", "Ti", "Ti", "Ti", "Ti", "Ti", "Ti", "Ti", "Ti", "Ti", "Ti", "Ti", "Ti", "Ti", "Ti", "Ti", "Ti", "Ti", "Ti", "Ti", "Ti", "Ti", "Ti"], "cell": [[7.33775, 2.541871, 0.0], [1.46755, 7.625613, 0.0], [-0.807153, 4.109358, 27.962689]], "positions": [[0.103273, 4.500437, 22.126003], [5.946382, 6.189317, 24.528173], [1.542507, 7.083046, 22.225073], [0.075518, 6.15248, 24.49797], [2.967586, 9.546864, 22.292405], [1.461607, 8.712129, 24.503637], [2.920047, 4.44238, 22.329819], [2.950338, 11.251952, 24.546355], [4.532299, 6.986372, 22.299015], [2.963481, 6.219645, 24.506312], [6.003368, 9.599748, 22.321195], [4.43663, 8.739899, 24.489524], [7.325345, 12.21642, 22.188014], [5.928711, 11.312809, 24.504538], [0.027273, 4.504308, 26.85205], [8.143429, 9.715193, 1.18702], [1.487181, 7.045447, 26.860519], [0.818407, 2.086562, 1.18293], [2.948071, 9.567571, 26.865112], [2.288844, 4.631859, 1.210408], [4.426052, 12.126507, 26.861857], [3.753196, 7.17255, 1.186923], [4.43379, 7.040137, 26.850782], [3.753699, 2.090706, 1.18104], [5.898277, 9.582199, 26.834934], [5.227416, 4.635421, 1.179384], [7.375906, 12.1275, 26.857196], [6.686811, 7.166961, 1.174459], [2.25067, 8.002163, 3.506043], [8.060954, 9.705829, 5.800219], [2.277532, 2.900118, 3.539301], [0.831749, 2.04018, 5.810378], [3.776691, 5.507019, 3.544906], [2.270449, 4.636442, 5.714543], [5.206391, 8.031105, 3.523361], [3.693372, 7.265612, 5.789698], [5.195514, 2.968579, 3.513693], [5.282665, 9.713489, 5.811373], [6.700844, 5.469369, 3.500395], [5.233493, 4.699067, 5.82233], [8.110394, 8.03417, 3.53589], [6.625186, 7.11408, 5.77588], [1.057564, 5.896294, 19.721875], [6.773592, 8.320207, 17.439574], [3.819802, 4.893434, 19.837889], [2.160889, 4.632315, 17.450648], [0.669221, 8.955978, 19.718861], [6.337268, 11.252944, 17.484782], [3.344387, 7.849719, 19.882149], [1.694304, 7.593725, 17.43928], [6.097956, 6.73214, 19.741079], [4.402016, 6.466659, 17.471943], [2.917005, 10.795434, 19.789648], [-0.165593, 2.896455, 17.448557], [5.763375, 9.641606, 19.708409], [4.041691, 9.394786, 17.462721], [1.123087, 5.98806, 15.122613], [6.779801, 8.30747, 12.835921], [3.831513, 4.91261, 15.128275], [2.167058, 4.666633, 12.808725], [8.020869, 11.447343, 15.118736], [6.360815, 11.203731, 12.828945], [3.415631, 7.819726, 15.193302], [1.754886, 7.574644, 12.839978], [6.119561, 6.733506, 15.141197], [4.47787, 6.486564, 12.84135], [1.527615, 3.091883, 15.125983], [-0.141916, 2.859784, 12.836796], [5.726174, 9.650983, 15.136998], [4.04847, 9.380384, 12.844604], [1.108276, 6.034086, 10.479544], [6.791441, 8.361766, 8.197206], [3.892307, 4.908049, 10.481093], [2.181526, 4.666537, 8.305563], [8.059392, 11.447658, 10.497228], [4.929627, 3.495533, 8.244201], [3.448594, 7.784531, 10.517844], [1.835943, 7.633322, 8.228838], [6.182323, 6.745914, 10.51059], [4.557819, 6.440074, 8.221852], [1.533914, 3.061548, 10.485099], [7.141734, 5.412552, 8.214778], [5.715413, 9.625079, 10.520037], [4.018322, 9.349314, 8.219573]]}}, {"cell": "Σ7(0001) twist boundary with one In", "site": "in place of one Ti, 0.0 Å from site 7, with like sites only 2.86 Å apart, 12 neighbours at 2.92–2.97 Å and the next at 4.12", "energy_from_the_grain_eV": -0.085, "k_mesh": [5, 5, 1], "energy_eV": -213472.38420091246, "stress_GPa": [[0.2246, -0.0036, 0.0545], [-0.0036, 0.2328, 0.0121], [0.0545, 0.0121, -0.5741]], "total_site_moment_bohr_magnetons": 0.0, "start_made_by": "relaxation in the learned potential PET-MAD", "start_angstrom": {"symbols": ["Ti", "Ti", "Ti", "Ti", "Ti", "Ti", "Ti", "Ti", "Ti", "Ti", "Ti", "Ti", "Ti", "Ti", "Ti", "Ti", "Ti", "Ti", "Ti", "In", "Ti", "Ti", "Ti", "Ti", "Ti", "Ti", "Ti", "Ti", "Ti", "Ti", "Ti", "Ti", "Ti", "Ti", "Ti", "Ti", "Ti", "Ti", "Ti", "Ti", "Ti", "Ti", "Ti", "Ti", "Ti", "Ti", "Ti", "Ti", "Ti", "Ti", "Ti", "Ti", "Ti", "Ti", "Ti", "Ti", "Ti", "Ti", "Ti", "Ti", "Ti", "Ti", "Ti", "Ti", "Ti", "Ti", "Ti", "Ti", "Ti", "Ti", "Ti", "Ti", "Ti", "Ti", "Ti", "Ti", "Ti", "Ti", "Ti", "Ti", "Ti", "Ti", "Ti", "Ti"], "cell": [[7.33775, 2.541871, 0.0], [1.46755, 7.625613, 0.0], [-0.807153, 4.109358, 27.962689]], "positions": [[0.007745, 4.536319, 22.190734], [5.837314, 6.234816, 24.491345], [1.452155, 7.139524, 22.213415], [-0.032836, 6.2206, 24.455997], [2.832958, 9.545274, 22.182153], [1.379488, 8.774328, 24.538651], [2.785381, 4.532548, 22.205991], [2.887018, 11.275306, 24.497815], [4.378722, 6.979642, 22.201374], [2.862888, 6.211704, 24.490355], [5.798203, 9.610312, 22.282105], [4.292417, 8.73237, 24.453663], [7.233221, 12.207217, 22.188971], [5.797663, 11.352212, 24.466008], [-0.044505, 4.568062, 26.803236], [8.107097, 9.773647, 1.174623], [1.419054, 7.074646, 26.81486], [0.70079, 2.117044, 1.162281], [2.861574, 9.613241, 26.811861], [2.216937, 4.657782, 1.20609], [4.34063, 12.149977, 26.850869], [3.653413, 7.264154, 1.173714], [4.374746, 7.041692, 26.805669], [3.752343, 2.106032, 1.165661], [5.770692, 9.595108, 26.782927], [5.172128, 4.620883, 1.161899], [7.268401, 12.146149, 26.81368], [6.576839, 7.134025, 1.163014], [2.202772, 8.067203, 3.522682], [8.028227, 9.730394, 5.829753], [2.226187, 2.917859, 3.557377], [0.794482, 2.065361, 5.825304], [3.712982, 5.5315, 3.558251], [2.216211, 4.655077, 5.697217], [5.152858, 8.044237, 3.503244], [3.657678, 7.268174, 5.796857], [5.175683, 2.96385, 3.522757], [5.232848, 9.727712, 5.791331], [6.605246, 5.479216, 3.523096], [5.173655, 4.713273, 5.827022], [8.041116, 8.056483, 3.561589], [6.569205, 7.132569, 5.7997], [1.211357, 5.908245, 19.787448], [6.880609, 8.241773, 17.516653], [3.989736, 4.929073, 19.786652], [2.275418, 4.645104, 17.477743], [0.870202, 8.858362, 19.776711], [6.457952, 11.220561, 17.514322], [3.443729, 7.828051, 19.780144], [1.806432, 7.526561, 17.479185], [6.173547, 6.641969, 19.766394], [4.538339, 6.489157, 17.479043], [3.077716, 10.778797, 19.761757], [-0.058002, 2.827278, 17.491683], [5.818528, 9.606365, 19.686619], [4.095261, 9.367007, 17.51322], [1.199024, 5.968017, 15.146942], [6.845955, 8.289828, 12.867596], [3.919553, 4.894192, 15.14717], [2.23673, 4.648562, 12.830766], [8.114873, 11.425901, 15.150356], [6.427873, 11.177179, 12.868257], [3.494207, 7.800268, 15.158396], [1.821268, 7.553102, 12.856539], [6.222904, 6.704271, 15.158099], [4.550493, 6.457038, 12.853859], [1.61762, 3.082038, 15.144174], [-0.067685, 2.831917, 12.86369], [5.809902, 9.608932, 15.181754], [4.125481, 9.364789, 12.866413], [1.168007, 6.010686, 10.498037], [6.842453, 8.346021, 8.23622], [3.949198, 4.889405, 10.495007], [2.233256, 4.645403, 8.317084], [8.101195, 11.42704, 10.522125], [4.979285, 3.467945, 8.245177], [3.506674, 7.770694, 10.535485], [1.877446, 7.607038, 8.255794], [6.237627, 6.730629, 10.535417], [4.601336, 6.433783, 8.229288], [1.58692, 3.038149, 10.495564], [7.177029, 5.397632, 8.249586], [5.769893, 9.612268, 10.534381], [4.061908, 9.32605, 8.229065]]}, "relaxed_by_dft_angstrom": {"symbols": ["Ti", "Ti", "Ti", "Ti", "Ti", "Ti", "Ti", "Ti", "Ti", "Ti", "Ti", "Ti", "Ti", "Ti", "Ti", "Ti", "Ti", "Ti", "Ti", "In", "Ti", "Ti", "Ti", "Ti", "Ti", "Ti", "Ti", "Ti", "Ti", "Ti", "Ti", "Ti", "Ti", "Ti", "Ti", "Ti", "Ti", "Ti", "Ti", "Ti", "Ti", "Ti", "Ti", "Ti", "Ti", "Ti", "Ti", "Ti", "Ti", "Ti", "Ti", "Ti", "Ti", "Ti", "Ti", "Ti", "Ti", "Ti", "Ti", "Ti", "Ti", "Ti", "Ti", "Ti", "Ti", "Ti", "Ti", "Ti", "Ti", "Ti", "Ti", "Ti", "Ti", "Ti", "Ti", "Ti", "Ti", "Ti", "Ti", "Ti", "Ti", "Ti", "Ti", "Ti"], "cell": [[7.33775, 2.541871, 0.0], [1.46755, 7.625613, 0.0], [-0.807153, 4.109358, 27.962689]], "positions": [[0.00789, 4.533274, 22.176207], [5.838564, 6.23587, 24.481028], [1.449642, 7.141455, 22.20843], [-0.024728, 6.215089, 24.445897], [2.832366, 9.545022, 22.182436], [1.375713, 8.768323, 24.539311], [2.779844, 4.533161, 22.186937], [2.890047, 11.269713, 24.485112], [4.372239, 6.980242, 22.196128], [2.862261, 6.215852, 24.470528], [5.798088, 9.607443, 22.27331], [4.301005, 8.734377, 24.445386], [7.23415, 12.202524, 22.186148], [5.80377, 11.355914, 24.449735], [-0.04719, 4.554674, 26.78099], [8.104351, 9.757341, 1.176763], [1.412025, 7.059218, 26.806533], [0.714622, 2.118341, 1.163732], [2.880435, 9.60959, 26.802195], [2.215189, 4.653701, 1.220566], [4.34032, 12.148245, 26.804958], [3.662813, 7.244175, 1.167683], [4.369132, 7.048782, 26.783207], [3.733999, 2.103381, 1.157868], [5.783555, 9.596765, 26.756118], [5.162581, 4.626289, 1.16188], [7.263978, 12.158918, 26.803526], [6.585205, 7.150213, 1.154335], [2.199383, 8.06049, 3.537921], [8.028259, 9.737269, 5.843269], [2.223442, 2.900246, 3.578347], [0.785795, 2.06203, 5.838977], [3.730129, 5.538152, 3.576471], [2.218402, 4.656302, 5.71619], [5.154426, 8.044043, 3.520265], [3.659934, 7.28491, 5.808652], [5.174616, 2.96872, 3.536429], [5.243773, 9.719532, 5.80381], [6.612667, 5.478143, 3.53265], [5.180668, 4.711144, 5.838226], [8.033848, 8.066906, 3.578122], [6.558472, 7.128259, 5.806352], [1.205787, 5.91126, 19.786352], [6.880569, 8.243519, 17.5116], [3.984523, 4.930191, 19.77759], [2.274852, 4.645999, 17.475518], [0.864008, 8.862316, 19.772456], [6.459788, 11.221136, 17.510997], [3.443259, 7.831516, 19.779364], [1.805519, 7.527239, 17.481117], [6.167945, 6.646714, 19.759399], [4.538015, 6.491632, 17.475781], [3.068389, 10.784889, 19.76266], [-0.058582, 2.827584, 17.49366], [5.813558, 9.61202, 19.683156], [4.095237, 9.369656, 17.511124], [1.198776, 5.968486, 15.149658], [6.846575, 8.289666, 12.868516], [3.919252, 4.892468, 15.147706], [2.236651, 4.64928, 12.835929], [8.113753, 11.423532, 15.152411], [6.427983, 11.176522, 12.870677], [3.492182, 7.799534, 15.160442], [1.823805, 7.553775, 12.858438], [6.221884, 6.703437, 15.158838], [4.551196, 6.458255, 12.85558], [1.616295, 3.081336, 15.146863], [-0.068635, 2.83356, 12.867037], [5.808603, 9.60759, 15.18349], [4.126608, 9.36523, 12.868094], [1.168338, 6.009773, 10.504984], [6.84202, 8.345721, 8.238466], [3.948596, 4.889337, 10.503991], [2.233672, 4.646501, 8.326697], [8.101237, 11.427782, 10.52732], [4.980139, 3.474665, 8.255144], [3.506673, 7.769791, 10.538367], [1.87325, 7.609855, 8.261356], [6.238615, 6.730174, 10.537839], [4.600166, 6.434004, 8.236725], [1.589293, 3.038271, 10.504266], [7.181719, 5.395058, 8.259445], [5.77168, 9.612836, 10.537963], [4.064, 9.328456, 8.235313]]}}, {"cell": "Σ7(0001) twist boundary with one In", "site": "in place of one Ti, 0.0 Å from site 5, 12 neighbours at 2.90–2.97 Å and the next at 4.08", "energy_from_the_grain_eV": 0.049, "k_mesh": [5, 5, 1], "energy_eV": -213472.2533468127, "stress_GPa": [[0.2265, 0.0098, 0.0289], [0.0098, 0.2205, -0.0024], [0.0289, -0.0024, -0.4381]], "total_site_moment_bohr_magnetons": 0.0, "start_made_by": "relaxation in the learned potential PET-MAD", "start_angstrom": {"symbols": ["Ti", "Ti", "Ti", "Ti", "Ti", "Ti", "Ti", "Ti", "Ti", "In", "Ti", "Ti", "Ti", "Ti", "Ti", "Ti", "Ti", "Ti", "Ti", "Ti", "Ti", "Ti", "Ti", "Ti", "Ti", "Ti", "Ti", "Ti", "Ti", "Ti", "Ti", "Ti", "Ti", "Ti", "Ti", "Ti", "Ti", "Ti", "Ti", "Ti", "Ti", "Ti", "Ti", "Ti", "Ti", "Ti", "Ti", "Ti", "Ti", "Ti", "Ti", "Ti", "Ti", "Ti", "Ti", "Ti", "Ti", "Ti", "Ti", "Ti", "Ti", "Ti", "Ti", "Ti", "Ti", "Ti", "Ti", "Ti", "Ti", "Ti", "Ti", "Ti", "Ti", "Ti", "Ti", "Ti", "Ti", "Ti", "Ti", "Ti", "Ti", "Ti", "Ti", "Ti"], "cell": [[7.33775, 2.541871, 0.0], [1.46755, 7.625613, 0.0], [-0.807153, 4.109358, 27.962689]], "positions": [[-0.0296, 4.513935, 22.175636], [5.840322, 6.195118, 24.514547], [1.449781, 7.16878, 22.187177], [-0.07475, 6.154508, 24.472633], [2.844001, 9.586311, 22.167591], [1.413934, 8.807532, 24.515484], [2.764221, 4.515496, 22.187844], [2.836656, 11.289798, 24.514107], [4.407564, 6.979349, 22.186399], [2.872544, 6.222344, 24.495333], [5.808328, 9.612273, 22.289616], [4.288185, 8.811564, 24.471658], [7.269761, 12.188625, 22.175213], [5.875435, 11.330056, 24.475511], [-0.091021, 4.51673, 26.855136], [8.065905, 9.731744, 1.194135], [1.395649, 7.065995, 26.867599], [0.741181, 2.117645, 1.174235], [2.87543, 9.643505, 26.865631], [2.230373, 4.65507, 1.217175], [4.35763, 12.153146, 26.863412], [3.679987, 7.215333, 1.193282], [4.335863, 7.083459, 26.853912], [3.684539, 2.117463, 1.139116], [5.805765, 9.610527, 26.794287], [5.166719, 4.668461, 1.175625], [7.308335, 12.130914, 26.867794], [6.617619, 7.184325, 1.17301], [2.193793, 8.024204, 3.510815], [8.021238, 9.733418, 5.816764], [2.223914, 2.915288, 3.544583], [0.796759, 2.053183, 5.813318], [3.722224, 5.529525, 3.547615], [2.221781, 4.652947, 5.71803], [5.160994, 8.047277, 3.521663], [3.653377, 7.271927, 5.799069], [5.143392, 2.993374, 3.509536], [5.24106, 9.731601, 5.790312], [6.650215, 5.493976, 3.50781], [5.188802, 4.715866, 5.816131], [8.053864, 8.056258, 3.547661], [6.572423, 7.123582, 5.801005], [1.217389, 5.892487, 19.801309], [6.882412, 8.245517, 17.513793], [3.987127, 4.949157, 19.800457], [2.273846, 4.644046, 17.467652], [0.850305, 8.843633, 19.75457], [6.446155, 11.223716, 17.51132], [3.418617, 7.821249, 19.798768], [1.800646, 7.523197, 17.469591], [6.160713, 6.658825, 19.752831], [4.532646, 6.490605, 17.469694], [3.090418, 10.778032, 19.747397], [-0.061786, 2.827285, 17.476589], [5.812115, 9.606123, 19.689229], [4.090648, 9.357725, 17.511277], [1.196173, 5.965782, 15.141483], [6.844089, 8.289259, 12.861165], [3.917432, 4.894496, 15.141635], [2.234837, 4.64711, 12.82358], [8.109828, 11.424705, 15.143774], [6.425668, 11.174999, 12.861923], [3.489703, 7.799392, 15.153861], [1.819916, 7.552232, 12.849197], [6.220597, 6.705172, 15.152294], [4.549202, 6.45599, 12.846828], [1.61576, 3.079252, 15.138317], [-0.069947, 2.830868, 12.85621], [5.806303, 9.607857, 15.177364], [4.124089, 9.362874, 12.860102], [1.166046, 6.010747, 10.492812], [6.843111, 8.346402, 8.22634], [3.950632, 4.888478, 10.490222], [2.233783, 4.643714, 8.316439], [8.100573, 11.425598, 10.515102], [4.978942, 3.468249, 8.236227], [3.506187, 7.768209, 10.5285], [1.877227, 7.604689, 8.245656], [6.238116, 6.729694, 10.528429], [4.60378, 6.430217, 8.219855], [1.586162, 3.034414, 10.490467], [7.179524, 5.396132, 8.239276], [5.768566, 9.61109, 10.527252], [4.061133, 9.322958, 8.21876]]}, "relaxed_by_dft_angstrom": {"symbols": ["Ti", "Ti", "Ti", "Ti", "Ti", "Ti", "Ti", "Ti", "Ti", "In", "Ti", "Ti", "Ti", "Ti", "Ti", "Ti", "Ti", "Ti", "Ti", "Ti", "Ti", "Ti", "Ti", "Ti", "Ti", "Ti", "Ti", "Ti", "Ti", "Ti", "Ti", "Ti", "Ti", "Ti", "Ti", "Ti", "Ti", "Ti", "Ti", "Ti", "Ti", "Ti", "Ti", "Ti", "Ti", "Ti", "Ti", "Ti", "Ti", "Ti", "Ti", "Ti", "Ti", "Ti", "Ti", "Ti", "Ti", "Ti", "Ti", "Ti", "Ti", "Ti", "Ti", "Ti", "Ti", "Ti", "Ti", "Ti", "Ti", "Ti", "Ti", "Ti", "Ti", "Ti", "Ti", "Ti", "Ti", "Ti", "Ti", "Ti", "Ti", "Ti", "Ti", "Ti"], "cell": [[7.33775, 2.541871, 0.0], [1.46755, 7.625613, 0.0], [-0.807153, 4.109358, 27.962689]], "positions": [[-0.00535, 4.522257, 22.154089], [5.838389, 6.210509, 24.513735], [1.432079, 7.174019, 22.179171], [-0.070581, 6.174419, 24.459119], [2.836351, 9.562553, 22.153751], [1.402163, 8.795603, 24.517304], [2.762719, 4.501698, 22.175029], [2.849548, 11.283083, 24.512312], [4.414146, 6.987726, 22.173382], [2.871571, 6.220989, 24.503151], [5.804436, 9.611175, 22.257947], [4.303739, 8.794308, 24.45982], [7.248405, 12.206903, 22.15569], [5.855624, 11.323002, 24.460617], [-0.079563, 4.519471, 26.86343], [8.073376, 9.731288, 1.198404], [1.395108, 7.071783, 26.88058], [0.738103, 2.109671, 1.181484], [2.87461, 9.634024, 26.876251], [2.22704, 4.654925, 1.220604], [4.359333, 12.143432, 26.875346], [3.679538, 7.206043, 1.195063], [4.34885, 7.087751, 26.865852], [3.688155, 2.114453, 1.152729], [5.811159, 9.612234, 26.825864], [5.166712, 4.671304, 1.182368], [7.30441, 12.137707, 26.876733], [6.626079, 7.178912, 1.180083], [2.196446, 8.025702, 3.517774], [8.021116, 9.734868, 5.823449], [2.22415, 2.916207, 3.549049], [0.79403, 2.053878, 5.823404], [3.719078, 5.527234, 3.550848], [2.218414, 4.654341, 5.723811], [5.16168, 8.044625, 3.531514], [3.652184, 7.275948, 5.800047], [5.143986, 2.993431, 3.514158], [5.244518, 9.728996, 5.796861], [6.652614, 5.494239, 3.523538], [5.181063, 4.718495, 5.820707], [8.05303, 8.059001, 3.553537], [6.571126, 7.125926, 5.802014], [1.208114, 5.907237, 19.789572], [6.88281, 8.246572, 17.502754], [3.978049, 4.934355, 19.788427], [2.277155, 4.647528, 17.466521], [0.866186, 8.849282, 19.760093], [6.449104, 11.223542, 17.501804], [3.433462, 7.821526, 19.784666], [1.80337, 7.520568, 17.468628], [6.15124, 6.643837, 19.756877], [4.530916, 6.490637, 17.46779], [3.064157, 10.794821, 19.757082], [-0.061319, 2.828062, 17.482596], [5.807531, 9.610724, 19.678449], [4.09142, 9.360473, 17.501813], [1.197328, 5.963838, 15.138699], [6.84509, 8.287269, 12.857723], [3.918881, 4.890967, 15.138551], [2.236853, 4.646575, 12.823685], [8.110702, 11.418543, 15.144476], [6.428288, 11.174504, 12.859558], [3.489224, 7.797624, 15.150615], [1.822508, 7.552301, 12.847913], [6.218296, 6.703444, 15.152722], [4.551527, 6.456723, 12.846093], [1.617671, 3.07897, 15.139432], [-0.06932, 2.832122, 12.858327], [5.807039, 9.605378, 15.175194], [4.125506, 9.363751, 12.857313], [1.167448, 6.010868, 10.492674], [6.84245, 8.348166, 8.222522], [3.950539, 4.886929, 10.492623], [2.232789, 4.64494, 8.317337], [8.101465, 11.426086, 10.511835], [4.980652, 3.472341, 8.237787], [3.507197, 7.766664, 10.527438], [1.875294, 7.612545, 8.241492], [6.237675, 6.728877, 10.527692], [4.599602, 6.431276, 8.221226], [1.586418, 3.035268, 10.493442], [7.17939, 5.396434, 8.244727], [5.770275, 9.611778, 10.527494], [4.060309, 9.32713, 8.218678]]}}], "run_times": ["r²SCAN lattice constants in the DFT code (2 atoms): 86 s on 16 vCPUs (Intel Xeon).", "r²SCAN equation of state in the DFT code (2 atoms): 23 s on 16 vCPUs (Intel Xeon).", "vibrations with the learned potential PET-MAD (96 atoms): 45 s on 16 vCPUs (AMD EPYC).", "search for sites, and vibrations, with the learned potential PET-MAD, 4 runs (84 to 112 atoms): 100 to 388 s each on 16 vCPUs (AMD EPYC, Intel Xeon).", "r²SCAN relaxation, 14 runs (84 to 112 atoms): 31 to 1,045 s each on 16 vCPUs (AMD EPYC, Intel Xeon).", "search for the boundary's structure with the learned potential PET-MAD, 3 runs (84 to 112 atoms): 113 to 236 s each on 16 vCPUs (AMD EPYC, Intel Xeon)."]}